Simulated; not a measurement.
{"material": "Se in hcp Co at 600 K", "family": "solutes at the grain boundaries of liners, plugs and other chip metals", "design": {"metal": "hcp Co", "solute": "Se", "kelvin": 600}, "subject": "A solute's segregation to high-angle grain boundaries of a metal", "method": "The DFT code: r²SCAN with PAW at 420 eV and Gaussian smearing of 0.2 eV, extrapolated to none, with spin where the host is Co, and a starting spin on solutes that may keep one. One solute lies in a crystal of 96 to 128 atoms, or at one of three high-angle boundaries in a periodic bicrystal of 80 to 112. The learned potential PET-OMat (or PET-MAD, for Ti, and for O and F in Co, Mo and W) picks up to four sites at each, and DFT relaxes them. The boundaries' widths, the harmonic vibrations and the thermal expansion come from such a potential. White and Coghlan's isotherm combines the sites. Each energy is corrected, from DFT's stress, for the strain that the cell would release if the grain could swell or the boundary widen. The boundary's stiffness is the potential's.", "check_against_measurements": {"summary": "No usable free energy of one solute was found measured in any of these metals, so the checks are on others. On fourteen pairs in Cu, Ni, Al, Pt and Nb, the change between two solutes was 0.28 eV off, against 0.46 for predicting no change, and on ten in Fe it was 0.55 against 0.35, mostly since P and S were 1.1 and 0.7 eV too strong, with nearly every large change in the right direction. The measured values were about 0.6 of ours, so the error grows with the strength. Four pairs in hcp metals were checked, which is too few for a verdict. Ca and Y in Mg (−0.37 and −0.25 eV) were near the −0.32 and −0.27 that we derived from single boundaries' profiles (Mouhib 2024, whose own value from the peak is about −0.16, and Robson 2016). Co and Cr in Zr were too strong by 1.2 and 0.5 eV, against tracer diffusion's −0.07 and 0 (Corvalán Moya 2007), and the cause is unchecked. In an as-grown Ru film, which needn't be at equilibrium, one impurity that segregates in our calculation wasn't enriched at the boundaries (Wang and co-workers). Nothing checks the deepest site or the added volume, and the clean boundaries' energies, which the reports print, failed a check against hot metals, by threefold in W and Mo.", "properties": {"free energy of segregation to the boundaries": {"bar": "unchecked", "least_change_taken_as_resolved": "0.7 eV"}}, "failed": {"a clean boundary's energy": "an error in a change of 0.60 in the logarithm, against a bar of 0.30 and 0.50 for predicting no change"}}, "limits": "Three ordered boundaries stand for a polycrystal's. The sites fill independently, so solutes neither attract nor repel one another, beyond their own images 5 to 10 Å away. Whether the solute would dissolve or precipitate isn't tested. A site is set aside if the boundary rebuilds around it and stays so without the solute. In the small cell one grain can slide about 1 Å towards a solute. Such sites are kept, and their number is rough. A solute with no preference comes out near −0.05 eV, since the sites that are counted can make several monolayers. The boundaries in Ti, hcp Co and Au include twins or other boundaries of low energy, since some that are more general rebuild in the potential. r²SCAN in the DFT code gives hcp Co a fault of −75 mJ/m², against a measured 27 (Korner 1983), and magnetises Pd, which is held nonmagnetic here. The causes are unchecked. A solute with spin starts from one state in each cell, and no lower one is sought. In test cells of non-magnetic metals, of which only Cu's had a grain boundary, other starts lowered none by more than 0.13 eV, except Co in Au (0.7 eV). At the twist boundaries of Ti and hcp Co, the k-mesh lacks some of the cell's symmetry along its long axis, which the DFT code may warn of. The effect wasn't measured.", "values": [{"property": "volume that one dissolved atom adds", "value": 5.362, "unit": "Å³"}, {"property": "free energy of segregation to the boundaries", "value": -0.276, "unit": "eV"}, {"property": "segregation energy at the deepest site that was calculated", "value": -0.397, "unit": "eV"}], "free_energy_of_segregation_eV_by_kelvin": {"400": -0.301, "500": -0.287, "600": -0.276, "700": -0.266, "800": -0.258, "900": -0.25}, "report": "Co is hcp here, with a = 2.471 Å, c = 4.017 Å and a bulk modulus of 233 GPa, and is ferromagnetic, with 1.88 µB an atom.\nIn the grain, Se (in place of one Co, 12 neighbours at 2.52–2.53 Å and the next at 3.51) changes the volume by +5.36 Å³, or +50% of one Co atom's. The learned potential PET-OMat relaxed that cell, and r²SCAN relaxed it further.\nThe energy to move one Se from the grain to each site, without vibrations, so that a negative one attracts it. The learned potential PET-OMat picked and first relaxed these sites, and r²SCAN in the DFT code relaxed them further wherever its forces asked for that. A site's number names a place in that clean boundary, and is the same for every solute in this metal. Its count can take in other sites that are nearly alike.\n  (11-22) twin, clean 0.46 J/m² at 0 K:\n    -0.40 eV, counted as 19.8 sites/nm² (in place of one Co, 0.0 Å from site 1, with like sites only 2.31 Å apart, 11 neighbours at 2.39–2.61 Å and the next at 3.44)\n    -0.22 eV, counted as 9.9 sites/nm² (in place of one Co, 0.0 Å from site 3, with like sites only 2.48 Å apart, 12 neighbours at 2.51–2.62 Å and the next at 3.47)\n    +0.01 eV, counted as 19.8 sites/nm² (in place of one Co, 0.0 Å from site 2, with like sites only 2.46 Å apart, 12 neighbours at 2.49–2.64 Å and the next at 3.45)\n  (10-13) twin, clean 0.31 J/m² at 0 K:\n    -0.27 eV, counted as 5.3 sites/nm² (in place of one Co, 0.1 Å from site 4, with like sites only 2.47 Å apart, 12 neighbours at 2.53–2.62 Å and the next at 3.52)\n    -0.27 eV, counted as 10.7 sites/nm² (in place of one Co, 0.0 Å from site 1, with like sites only 2.33 Å apart, 11 neighbours at 2.38–2.56 Å and the next at 3.40)\n    +0.02 eV, counted as 5.3 sites/nm² (in place of one Co, 0.1 Å from site 2, with like sites only 2.47 Å apart, 12 neighbours at 2.43–2.71 Å and the next at 3.44)\n  Σ7(0001) twist, clean 0.39 J/m² at 0 K:\n    -0.31 eV, counted as 16.2 sites/nm² (in place of one Co, 0.4 Å from site 1, with like sites only 2.26 Å apart, 10 neighbours at 2.35–2.55 Å and the next at 3.35)\n    +0.14 eV, counted as 32.4 sites/nm² (in place of one Co, 0.0 Å from site 5, with like sites only 2.46 Å apart, 12 neighbours at 2.48–2.64 Å and the next at 3.46)\n    +0.15 eV, counted as 5.4 sites/nm² (in place of one Co, 0.0 Å from site 3, 12 neighbours at 2.42–2.61 Å and the next at 3.48)\nTo the three boundaries together, at 600 K and a quarter of a monolayer, the free energy of segregation is -0.28 eV. It would be -0.34 without the vibrations and thermal expansion, which are the learned potential's, on the structures that it relaxed.\nThe isotherm gives every solute a lone atom's energy, even on neighbouring sites. If only every second one could fill where like sites are marked as close, and no site but those listed, the free energy would be -0.23 eV.", "cells": [{"cell": "clean grain", "dft_version": "0.2.0", "k_mesh": [7, 7, 5], "energy_eV": -492626.2541884353, "stress_GPa": [[-0.0817, 0.0, -0.0], [0.0, -0.0817, -0.0], [-0.0, -0.0, -0.3744]], "total_site_moment_bohr_magnetons": 180.86, "start_made_by": "the ideal lattice", "start_angstrom": {"symbols": ["Co", "Co", "Co", "Co", "Co", "Co", "Co", "Co", "Co", "Co", "Co", "Co", "Co", "Co", "Co", "Co", "Co", "Co", "Co", "Co", "Co", "Co", "Co", "Co", "Co", "Co", "Co", "Co", "Co", "Co", "Co", "Co", "Co", "Co", "Co", "Co", "Co", "Co", "Co", "Co", "Co", "Co", "Co", "Co", "Co", "Co", "Co", "Co", "Co", "Co", "Co", "Co", "Co", "Co", "Co", "Co", "Co", "Co", "Co", "Co", "Co", "Co", "Co", "Co", "Co", "Co", "Co", "Co", "Co", "Co", "Co", "Co", "Co", "Co", "Co", "Co", "Co", "Co", "Co", "Co", "Co", "Co", "Co", "Co", "Co", "Co", "Co", "Co", "Co", "Co", "Co", "Co", "Co", "Co", "Co", "Co"], "cell": [[9.8848, 0.0, 0.0], [-4.9424, 8.560488, 0.0], [0.0, 0.0, 12.0507]], "positions": [[0.0, 0.0, 0.0], [0.0, 1.426748, 2.00845], [0.0, 0.0, 4.0169], [0.0, 1.426748, 6.02535], [0.0, 0.0, 8.0338], [0.0, 1.426748, 10.04225], [-1.2356, 2.140122, 0.0], [-1.2356, 3.56687, 2.00845], [-1.2356, 2.140122, 4.0169], [-1.2356, 3.56687, 6.02535], [-1.2356, 2.140122, 8.0338], [-1.2356, 3.56687, 10.04225], [-2.4712, 4.280244, 0.0], [-2.4712, 5.706992, 2.00845], [-2.4712, 4.280244, 4.0169], [-2.4712, 5.706992, 6.02535], [-2.4712, 4.280244, 8.0338], [-2.4712, 5.706992, 10.04225], [-3.7068, 6.420366, 0.0], [-3.7068, 7.847114, 2.00845], [-3.7068, 6.420366, 4.0169], [-3.7068, 7.847114, 6.02535], [-3.7068, 6.420366, 8.0338], [-3.7068, 7.847114, 10.04225], [2.4712, 0.0, 0.0], [2.4712, 1.426748, 2.00845], [2.4712, 0.0, 4.0169], [2.4712, 1.426748, 6.02535], [2.4712, 0.0, 8.0338], [2.4712, 1.426748, 10.04225], [1.2356, 2.140122, 0.0], [1.2356, 3.56687, 2.00845], [1.2356, 2.140122, 4.0169], [1.2356, 3.56687, 6.02535], [1.2356, 2.140122, 8.0338], [1.2356, 3.56687, 10.04225], [0.0, 4.280244, 0.0], [0.0, 5.706992, 2.00845], [0.0, 4.280244, 4.0169], [0.0, 5.706992, 6.02535], [0.0, 4.280244, 8.0338], [0.0, 5.706992, 10.04225], [-1.2356, 6.420366, 0.0], [-1.2356, 7.847114, 2.00845], [-1.2356, 6.420366, 4.0169], [-1.2356, 7.847114, 6.02535], [-1.2356, 6.420366, 8.0338], [-1.2356, 7.847114, 10.04225], [4.9424, 0.0, 0.0], [4.9424, 1.426748, 2.00845], [4.9424, 0.0, 4.0169], [4.9424, 1.426748, 6.02535], [4.9424, 0.0, 8.0338], [4.9424, 1.426748, 10.04225], [3.7068, 2.140122, 0.0], [3.7068, 3.56687, 2.00845], [3.7068, 2.140122, 4.0169], [3.7068, 3.56687, 6.02535], [3.7068, 2.140122, 8.0338], [3.7068, 3.56687, 10.04225], [2.4712, 4.280244, 0.0], [2.4712, 5.706992, 2.00845], [2.4712, 4.280244, 4.0169], [2.4712, 5.706992, 6.02535], [2.4712, 4.280244, 8.0338], [2.4712, 5.706992, 10.04225], [1.2356, 6.420366, 0.0], [1.2356, 7.847114, 2.00845], [1.2356, 6.420366, 4.0169], [1.2356, 7.847114, 6.02535], [1.2356, 6.420366, 8.0338], [1.2356, 7.847114, 10.04225], [7.4136, 0.0, 0.0], [7.4136, 1.426748, 2.00845], [7.4136, 0.0, 4.0169], [7.4136, 1.426748, 6.02535], [7.4136, 0.0, 8.0338], [7.4136, 1.426748, 10.04225], [6.178, 2.140122, 0.0], [6.178, 3.56687, 2.00845], [6.178, 2.140122, 4.0169], [6.178, 3.56687, 6.02535], [6.178, 2.140122, 8.0338], [6.178, 3.56687, 10.04225], [4.9424, 4.280244, 0.0], [4.9424, 5.706992, 2.00845], [4.9424, 4.280244, 4.0169], [4.9424, 5.706992, 6.02535], [4.9424, 4.280244, 8.0338], [4.9424, 5.706992, 10.04225], [3.7068, 6.420366, 0.0], [3.7068, 7.847114, 2.00845], [3.7068, 6.420366, 4.0169], [3.7068, 7.847114, 6.02535], [3.7068, 6.420366, 8.0338], [3.7068, 7.847114, 10.04225]]}, "relaxed_by_dft_angstrom": {"symbols": ["Co", "Co", "Co", "Co", "Co", "Co", "Co", "Co", "Co", "Co", "Co", "Co", "Co", "Co", "Co", "Co", "Co", "Co", "Co", "Co", "Co", "Co", "Co", "Co", "Co", "Co", "Co", "Co", "Co", "Co", "Co", "Co", "Co", "Co", "Co", "Co", "Co", "Co", "Co", "Co", "Co", "Co", "Co", "Co", "Co", "Co", "Co", "Co", "Co", "Co", "Co", "Co", "Co", "Co", "Co", "Co", "Co", "Co", "Co", "Co", "Co", "Co", "Co", "Co", "Co", "Co", "Co", "Co", "Co", "Co", "Co", "Co", "Co", "Co", "Co", "Co", "Co", "Co", "Co", "Co", "Co", "Co", "Co", "Co", "Co", "Co", "Co", "Co", "Co", "Co", "Co", "Co", "Co", "Co", "Co", "Co"], "cell": [[9.8848, 0.0, 0.0], [-4.9424, 8.560488, 0.0], [0.0, 0.0, 12.0507]], "positions": [[-0.0, 0.0, -0.0], [-0.0, 1.426748, 2.00845], [-0.0, 0.0, 4.0169], [-0.0, 1.426748, 6.02535], [-0.0, 0.0, 8.0338], [-0.0, 1.426748, 10.04225], [-1.2356, 2.140122, -0.0], [-1.2356, 3.56687, 2.00845], [-1.2356, 2.140122, 4.0169], [-1.2356, 3.56687, 6.02535], [-1.2356, 2.140122, 8.0338], [-1.2356, 3.56687, 10.04225], [-2.4712, 4.280244, -0.0], [-2.4712, 5.706992, 2.00845], [-2.4712, 4.280244, 4.0169], [-2.4712, 5.706992, 6.02535], [-2.4712, 4.280244, 8.0338], [-2.4712, 5.706992, 10.04225], [-3.7068, 6.420366, -0.0], [-3.7068, 7.847114, 2.00845], [-3.7068, 6.420366, 4.0169], [-3.7068, 7.847114, 6.02535], [-3.7068, 6.420366, 8.0338], [-3.7068, 7.847114, 10.04225], [2.4712, 0.0, -0.0], [2.4712, 1.426748, 2.00845], [2.4712, 0.0, 4.0169], [2.4712, 1.426748, 6.02535], [2.4712, 0.0, 8.0338], [2.4712, 1.426748, 10.04225], [1.2356, 2.140122, -0.0], [1.2356, 3.56687, 2.00845], [1.2356, 2.140122, 4.0169], [1.2356, 3.56687, 6.02535], [1.2356, 2.140122, 8.0338], [1.2356, 3.56687, 10.04225], [-0.0, 4.280244, -0.0], [-0.0, 5.706992, 2.00845], [-0.0, 4.280244, 4.0169], [-0.0, 5.706992, 6.02535], [-0.0, 4.280244, 8.0338], [-0.0, 5.706992, 10.04225], [-1.2356, 6.420366, -0.0], [-1.2356, 7.847114, 2.00845], [-1.2356, 6.420366, 4.0169], [-1.2356, 7.847114, 6.02535], [-1.2356, 6.420366, 8.0338], [-1.2356, 7.847114, 10.04225], [4.9424, 0.0, -0.0], [4.9424, 1.426748, 2.00845], [4.9424, 0.0, 4.0169], [4.9424, 1.426748, 6.02535], [4.9424, 0.0, 8.0338], [4.9424, 1.426748, 10.04225], [3.7068, 2.140122, -0.0], [3.7068, 3.56687, 2.00845], [3.7068, 2.140122, 4.0169], [3.7068, 3.56687, 6.02535], [3.7068, 2.140122, 8.0338], [3.7068, 3.56687, 10.04225], [2.4712, 4.280244, -0.0], [2.4712, 5.706992, 2.00845], [2.4712, 4.280244, 4.0169], [2.4712, 5.706992, 6.02535], [2.4712, 4.280244, 8.0338], [2.4712, 5.706992, 10.04225], [1.2356, 6.420366, -0.0], [1.2356, 7.847114, 2.00845], [1.2356, 6.420366, 4.0169], [1.2356, 7.847114, 6.02535], [1.2356, 6.420366, 8.0338], [1.2356, 7.847114, 10.04225], [7.4136, 0.0, -0.0], [7.4136, 1.426748, 2.00845], [7.4136, 0.0, 4.0169], [7.4136, 1.426748, 6.02535], [7.4136, 0.0, 8.0338], [7.4136, 1.426748, 10.04225], [6.178, 2.140122, -0.0], [6.178, 3.56687, 2.00845], [6.178, 2.140122, 4.0169], [6.178, 3.56687, 6.02535], [6.178, 2.140122, 8.0338], [6.178, 3.56687, 10.04225], [4.9424, 4.280244, -0.0], [4.9424, 5.706992, 2.00845], [4.9424, 4.280244, 4.0169], [4.9424, 5.706992, 6.02535], [4.9424, 4.280244, 8.0338], [4.9424, 5.706992, 10.04225], [3.7068, 6.420366, -0.0], [3.7068, 7.847114, 2.00845], [3.7068, 6.420366, 4.0169], [3.7068, 7.847114, 6.02535], [3.7068, 6.420366, 8.0338], [3.7068, 7.847114, 10.04225]]}}, {"cell": "grain with one Se", "site": "in place of one Co, 12 neighbours at 2.52–2.53 Å and the next at 3.51", "energy_from_the_grain_eV": 0.0, "dft_version": "0.2.0", "k_mesh": [7, 7, 5], "energy_eV": -492971.8607597495, "stress_GPa": [[-1.3947, -0.0, -0.0], [-0.0, -1.3947, -0.0], [-0.0, -0.0, -1.4174]], "total_site_moment_bohr_magnetons": 178.82, "start_made_by": "relaxation in the learned potential PET-OMat", "start_angstrom": {"symbols": ["Se", "Co", "Co", "Co", "Co", "Co", "Co", "Co", "Co", "Co", "Co", "Co", "Co", "Co", "Co", "Co", "Co", "Co", "Co", "Co", "Co", "Co", "Co", "Co", "Co", "Co", "Co", "Co", "Co", "Co", "Co", "Co", "Co", "Co", "Co", "Co", "Co", "Co", "Co", "Co", "Co", "Co", "Co", "Co", "Co", "Co", "Co", "Co", "Co", "Co", "Co", "Co", "Co", "Co", "Co", "Co", "Co", "Co", "Co", "Co", "Co", "Co", "Co", "Co", "Co", "Co", "Co", "Co", "Co", "Co", "Co", "Co", "Co", "Co", "Co", "Co", "Co", "Co", "Co", "Co", "Co", "Co", "Co", "Co", "Co", "Co", "Co", "Co", "Co", "Co", "Co", "Co", "Co", "Co", "Co", "Co"], "cell": [[9.8848, 0.0, 0.0], [-4.9424, 8.560488, 0.0], [0.0, 0.0, 12.0507]], "positions": [[0.000944, 0.003896, 0.004883], [0.000944, 1.458896, 2.074732], [0.000944, 0.003896, 4.034389], [0.000944, 1.432943, 6.030233], [0.000944, 0.003896, 8.026077], [0.000944, 1.458896, 9.985734], [-1.261311, 2.188392, 0.004883], [-1.235523, 3.576247, 2.019438], [-1.238044, 2.147444, 4.027788], [-1.234351, 3.572932, 6.030233], [-1.238044, 2.147444, 8.032678], [-1.235523, 3.576247, 10.041028], [-2.466598, 4.286252, 0.004883], [-2.465943, 5.707398, 2.019438], [-2.470717, 4.283874, 4.025292], [-2.468227, 5.71007, 6.030233], [-2.470717, 4.283874, 8.035175], [-2.465943, 5.707398, 10.041028], [-3.680755, 6.378992, 0.004883], [-3.681389, 7.836885, 2.074732], [-3.704584, 6.419615, 4.027788], [-3.703865, 7.849861, 6.030233], [-3.704584, 6.419615, 8.032678], [-3.681389, 7.836885, 9.985734], [2.5239, 0.004794, 0.004883], [2.480322, 1.435366, 2.018191], [2.476805, 0.005118, 4.027788], [2.472819, 1.431034, 6.030233], [2.476805, 0.005118, 8.032678], [2.480322, 1.435366, 10.042276], [1.263199, 2.188392, 0.004883], [1.237411, 3.576247, 2.019438], [1.239933, 2.147444, 4.027788], [1.236239, 3.572932, 6.030233], [1.239933, 2.147444, 8.032678], [1.237411, 3.576247, 10.041028], [0.000944, 4.287261, 0.004883], [0.000944, 5.710888, 2.014962], [0.000944, 4.285255, 4.023461], [0.000944, 5.710888, 6.030233], [0.000944, 4.285255, 8.037005], [0.000944, 5.710888, 10.045504], [-1.231953, 6.422702, 0.004883], [-1.229476, 7.849021, 2.019438], [-1.23369, 6.423705, 4.023461], [-1.232933, 7.849663, 6.030233], [-1.23369, 6.423705, 8.037005], [-1.229476, 7.849021, 10.041028], [4.943344, -0.000328, 0.004883], [4.943344, 1.429578, 2.015816], [4.943344, 0.004429, 4.025292], [4.943344, 1.431036, 6.030233], [4.943344, 0.004429, 8.035175], [4.943344, 1.429578, 10.04465], [3.713249, 2.147197, 0.004883], [3.706821, 3.571299, 2.015816], [3.708671, 2.144553, 4.023452], [3.708083, 3.57057, 6.030233], [3.708671, 2.144553, 8.037014], [3.706821, 3.571299, 10.04465], [2.468486, 4.286252, 0.004883], [2.467831, 5.707398, 2.019438], [2.472606, 4.283874, 4.025292], [2.470116, 5.71007, 6.030233], [2.472606, 4.283874, 8.035175], [2.467831, 5.707398, 10.041028], [1.233842, 6.422702, 0.004883], [1.231364, 7.849021, 2.019438], [1.235579, 6.423705, 4.023461], [1.234821, 7.849663, 6.030233], [1.235579, 6.423705, 8.037005], [1.231364, 7.849021, 10.041028], [7.362788, 0.004794, 0.004883], [7.406366, 1.435366, 2.018191], [7.409884, 0.005118, 4.027788], [7.41387, 1.431034, 6.030233], [7.409884, 0.005118, 8.032678], [7.406366, 1.435366, 10.042276], [6.173439, 2.147197, 0.004883], [6.179867, 3.571299, 2.015816], [6.178017, 2.144553, 4.023452], [6.178605, 3.57057, 6.030233], [6.178017, 2.144553, 8.037014], [6.179867, 3.571299, 10.04465], [4.943344, 4.277784, 0.004883], [4.943344, 5.701445, 2.018191], [4.943344, 4.28307, 4.023452], [4.943344, 5.71011, 6.030233], [4.943344, 4.28307, 8.037014], [4.943344, 5.701445, 10.042276], [3.682643, 6.378992, 0.004883], [3.683277, 7.836885, 2.074732], [3.706472, 6.419615, 4.027788], [3.705754, 7.849861, 6.030233], [3.706472, 6.419615, 8.032678], [3.683277, 7.836885, 9.985734]]}, "relaxed_by_dft_angstrom": {"symbols": ["Se", "Co", "Co", "Co", "Co", "Co", "Co", "Co", "Co", "Co", "Co", "Co", "Co", "Co", "Co", "Co", "Co", "Co", "Co", "Co", "Co", "Co", "Co", "Co", "Co", "Co", "Co", "Co", "Co", "Co", "Co", "Co", "Co", "Co", "Co", "Co", "Co", "Co", "Co", "Co", "Co", "Co", "Co", "Co", "Co", "Co", "Co", "Co", "Co", "Co", "Co", "Co", "Co", "Co", "Co", "Co", "Co", "Co", "Co", "Co", "Co", "Co", "Co", "Co", "Co", "Co", "Co", "Co", "Co", "Co", "Co", "Co", "Co", "Co", "Co", "Co", "Co", "Co", "Co", "Co", "Co", "Co", "Co", "Co", "Co", "Co", "Co", "Co", "Co", "Co", "Co", "Co", "Co", "Co", "Co", "Co"], "cell": [[9.8848, 0.0, 0.0], [-4.9424, 8.560488, 0.0], [0.0, 0.0, 12.0507]], "positions": [[0.000944, 0.003896, 0.004883], [0.000944, 1.454773, 2.080578], [0.000944, 0.003896, 4.055413], [0.000944, 1.439246, 6.030233], [0.000944, 0.003896, 8.005053], [0.000944, 1.454773, 9.979888], [-1.257865, 2.186141, 0.004883], [-1.235938, 3.57932, 2.013612], [-1.238204, 2.147926, 4.018544], [-1.234301, 3.572889, 6.030233], [-1.238204, 2.147926, 8.041922], [-1.235938, 3.57932, 10.046854], [-2.471281, 4.283548, 0.004883], [-2.46349, 5.705501, 2.013612], [-2.469883, 4.284355, 4.023712], [-2.46824, 5.710134, 6.030233], [-2.469883, 4.284355, 8.036754], [-2.46349, 5.705501, 10.046854], [-3.680981, 6.383102, 0.004883], [-3.68496, 7.838946, 2.080578], [-3.704246, 6.419236, 4.018544], [-3.698407, 7.84671, 6.030233], [-3.704246, 6.419236, 8.041922], [-3.68496, 7.838946, 9.979888], [2.520228, 0.002935, 0.004883], [2.486361, 1.438853, 2.022625], [2.477302, 0.005015, 4.018544], [2.47204, 1.430585, 6.030233], [2.477302, 0.005015, 8.041922], [2.486361, 1.438853, 10.037841], [1.259753, 2.186141, 0.004883], [1.237827, 3.57932, 2.013612], [1.240092, 2.147926, 4.018544], [1.23619, 3.572889, 6.030233], [1.240092, 2.147926, 8.041922], [1.237827, 3.57932, 10.046854], [0.000944, 4.301359, 0.004883], [0.000944, 5.710888, 2.024472], [0.000944, 4.2859, 4.027558], [0.000944, 5.710888, 6.030233], [0.000944, 4.2859, 8.032908], [0.000944, 5.710888, 10.035994], [-1.219744, 6.415653, 0.004883], [-1.226607, 7.847844, 2.013612], [-1.233132, 6.423382, 4.027558], [-1.232995, 7.849642, 6.030233], [-1.233132, 6.423382, 8.032908], [-1.226607, 7.847844, 10.046854], [4.943344, 0.00508, 0.004883], [4.943344, 1.430015, 2.015062], [4.943344, 0.003466, 4.023712], [4.943344, 1.428044, 6.030233], [4.943344, 0.003466, 8.036754], [4.943344, 1.430015, 10.045404], [3.715067, 2.148246, 0.004883], [3.707199, 3.571081, 2.015062], [3.7094, 2.144974, 4.024484], [3.705492, 3.572067, 6.030233], [3.7094, 2.144974, 8.035983], [3.707199, 3.571081, 10.045404], [2.473169, 4.283548, 0.004883], [2.465378, 5.705501, 2.013612], [2.471772, 4.284355, 4.023712], [2.470129, 5.710134, 6.030233], [2.471772, 4.284355, 8.036754], [2.465378, 5.705501, 10.046854], [1.221633, 6.415653, 0.004883], [1.228496, 7.847844, 2.013612], [1.23502, 6.423382, 4.027558], [1.234883, 7.849642, 6.030233], [1.23502, 6.423382, 8.032908], [1.228496, 7.847844, 10.046854], [7.36646, 0.002935, 0.004883], [7.400327, 1.438853, 2.022625], [7.409386, 0.005015, 4.018544], [7.414648, 1.430585, 6.030233], [7.409386, 0.005015, 8.041922], [7.400327, 1.438853, 10.037841], [6.171621, 2.148246, 0.004883], [6.179489, 3.571081, 2.015062], [6.177288, 2.144974, 4.024484], [6.181196, 3.572067, 6.030233], [6.177288, 2.144974, 8.035983], [6.179489, 3.571081, 10.045404], [4.943344, 4.275685, 0.004883], [4.943344, 5.694472, 2.022625], [4.943344, 4.282228, 4.024484], [4.943344, 5.711008, 6.030233], [4.943344, 4.282228, 8.035983], [4.943344, 5.694472, 10.037841], [3.682869, 6.383102, 0.004883], [3.686848, 7.838946, 2.080578], [3.706134, 6.419236, 4.018544], [3.700295, 7.84671, 6.030233], [3.706134, 6.419236, 8.041922], [3.686848, 7.838946, 9.979888]]}}, {"cell": "clean (11-22) twin boundary", "dft_version": "0.2.0", "k_mesh": [5, 5, 2], "energy_eV": -410519.5424346271, "stress_GPa": [[1.3604, -0.0, -0.0], [-0.0, 0.4799, -0.1752], [-0.0, -0.1752, 0.0908]], "total_site_moment_bohr_magnetons": 152.52, "start_made_by": "relaxation in the learned potential PET-OMat", "start_angstrom": {"symbols": ["Co", "Co", "Co", "Co", "Co", "Co", "Co", "Co", "Co", "Co", "Co", "Co", "Co", "Co", "Co", "Co", "Co", "Co", "Co", "Co", "Co", "Co", "Co", "Co", "Co", "Co", "Co", "Co", "Co", "Co", "Co", "Co", "Co", "Co", "Co", "Co", "Co", "Co", "Co", "Co", "Co", "Co", "Co", "Co", "Co", "Co", "Co", "Co", "Co", "Co", "Co", "Co", "Co", "Co", "Co", "Co", "Co", "Co", "Co", "Co", "Co", "Co", "Co", "Co", "Co", "Co", "Co", "Co", "Co", "Co", "Co", "Co", "Co", "Co", "Co", "Co", "Co", "Co", "Co", "Co"], "cell": [[4.280244, 4.716176, -0.0], [-4.280244, 4.716176, -0.0], [0.0, 0.786029, 21.322806]], "positions": [[0.723944, 2.575243, 16.57412], [1.429356, 4.933331, 16.57412], [-1.423323, 6.639956, 17.659697], [-0.703622, 8.998044, 17.659697], [-3.556902, 5.983425, 18.693677], [1.429957, 3.625337, 18.693677], [2.86173, 5.321001, 19.757704], [-0.70843, 7.679089, 19.757704], [0.722395, 4.665199, 20.803039], [-2.849339, 7.023287, 20.803039], [2.862517, 3.218918, 0.538792], [-0.709217, 5.577006, 0.538792], [0.721608, 2.563116, 1.584127], [-2.848552, 4.921204, 1.584127], [-1.41678, 6.616868, 2.648154], [3.570079, 4.25878, 2.648154], [0.716799, 1.244161, 3.682134], [1.4365, 3.602249, 3.682134], [-1.416178, 5.308874, 4.767712], [-0.710766, 7.666962, 4.767712], [3.580911, 5.60091, 15.579038], [-1.427612, 7.958998, 15.579038], [0.703545, 3.863299, 14.423604], [-2.830489, 6.221387, 14.423604], [-1.425213, 7.945922, 13.262714], [-0.701731, 5.587834, 13.262714], [0.724181, 2.568097, 12.275909], [1.429119, 4.926185, 12.275909], [-1.421159, 6.626844, 11.177672], [-0.705785, 8.984932, 11.177672], [0.718963, 1.257273, 10.164159], [1.434337, 3.615361, 10.164159], [-1.415941, 5.31602, 9.065922], [-0.711003, 7.674108, 9.065922], [0.714909, 4.65437, 8.079118], [1.438391, 2.296283, 8.079118], [2.843667, 4.020818, 6.918227], [-0.690367, 6.378906, 6.918227], [1.440789, 2.283207, 5.762793], [-3.567734, 4.641295, 5.762793], [0.723944, 7.291419, 16.57412], [-2.850888, 4.933331, 16.57412], [2.856921, 6.639956, 17.659697], [-0.703622, 4.281868, 17.659697], [0.723342, 5.983425, 18.693677], [1.429957, 8.341513, 18.693677], [-1.418514, 5.321001, 19.757704], [-0.70843, 2.962913, 19.757704], [0.722395, 9.381375, 20.803039], [1.430905, 7.023287, 20.803039], [-1.417727, 3.218918, 0.538792], [-0.709217, 0.86083, 0.538792], [0.721608, 7.279292, 1.584127], [1.431692, 4.921204, 1.584127], [-1.41678, 1.900692, 2.648154], [-0.710165, 4.25878, 2.648154], [0.716799, 5.960337, 3.682134], [-2.843743, 3.602249, 3.682134], [2.864065, 5.308874, 4.767712], [-0.710766, 2.950786, 4.767712], [-0.699333, 5.60091, 15.579038], [-1.427612, 3.242822, 15.579038], [0.703545, 8.579475, 14.423604], [1.449755, 6.221387, 14.423604], [-1.425213, 3.229747, 13.262714], [3.578513, 5.587834, 13.262714], [0.724181, 7.284273, 12.275909], [-2.851125, 4.926185, 12.275909], [2.859085, 6.626844, 11.177672], [-0.705785, 4.268756, 11.177672], [0.718963, 5.973449, 10.164159], [-2.845907, 3.615361, 10.164159], [2.864303, 5.31602, 9.065922], [-0.711003, 2.957932, 9.065922], [-3.565335, 4.65437, 8.079118], [1.438391, 7.012458, 8.079118], [-1.436577, 4.020818, 6.918227], [-0.690367, 1.66273, 6.918227], [1.440789, 6.999383, 5.762793], [0.71251, 4.641295, 5.762793]]}, "relaxed_by_dft_angstrom": {"symbols": ["Co", "Co", "Co", "Co", "Co", "Co", "Co", "Co", "Co", "Co", "Co", "Co", "Co", "Co", "Co", "Co", "Co", "Co", "Co", "Co", "Co", "Co", "Co", "Co", "Co", "Co", "Co", "Co", "Co", "Co", "Co", "Co", "Co", "Co", "Co", "Co", "Co", "Co", "Co", "Co", "Co", "Co", "Co", "Co", "Co", "Co", "Co", "Co", "Co", "Co", "Co", "Co", "Co", "Co", "Co", "Co", "Co", "Co", "Co", "Co", "Co", "Co", "Co", "Co", "Co", "Co", "Co", "Co", "Co", "Co", "Co", "Co", "Co", "Co", "Co", "Co", "Co", "Co", "Co", "Co"], "cell": [[4.280244, 4.716176, 0.0], [-4.280244, 4.716176, 0.0], [0.0, 0.786029, 21.322806]], "positions": [[0.732962, 2.529974, 16.562484], [1.420337, 4.888062, 16.562484], [-1.426936, 6.599823, 17.658093], [-0.700009, 8.957911, 17.658093], [-3.56011, 5.962594, 18.68955], [1.433165, 3.604506, 18.68955], [2.861705, 5.31477, 19.758347], [-0.708406, 7.672858, 19.758347], [0.724321, 4.660887, 20.80102], [-2.851266, 7.018975, 20.80102], [2.864443, 3.22323, 0.540811], [-0.711144, 5.581318, 0.540811], [0.721583, 2.569347, 1.583484], [-2.848528, 4.927435, 1.583484], [-1.419988, 6.637699, 2.652281], [3.573287, 4.279611, 2.652281], [0.713186, 1.284294, 3.683738], [1.440113, 3.642382, 3.683738], [-1.40716, 5.354143, 4.779347], [-0.719785, 7.712231, 4.779347], [3.563577, 5.572901, 15.574572], [-1.410278, 7.930989, 15.574572], [0.697778, 3.814383, 14.421093], [-2.824722, 6.172471, 14.421093], [-1.410593, 7.943969, 13.262418], [-0.716351, 5.585881, 13.262418], [0.733114, 2.537089, 12.284213], [1.420186, 4.895177, 12.284213], [-1.429402, 6.611504, 11.176826], [-0.697543, 8.969592, 11.176826], [0.71072, 1.272613, 10.165005], [1.442579, 3.630701, 10.165005], [-1.407008, 5.347028, 9.057618], [-0.719936, 7.705116, 9.057618], [0.729529, 4.656324, 8.079413], [1.423771, 2.298236, 8.079413], [2.8379, 4.069734, 6.920738], [-0.6846, 6.427822, 6.920738], [1.423455, 2.311216, 5.76726], [-3.5504, 4.669304, 5.76726], [0.732962, 7.24615, 16.562484], [-2.859907, 4.888062, 16.562484], [2.853308, 6.599823, 17.658093], [-0.700009, 4.241735, 17.658093], [0.720134, 5.962594, 18.68955], [1.433165, 8.320682, 18.68955], [-1.418539, 5.31477, 19.758347], [-0.708406, 2.956682, 19.758347], [0.724321, 9.377063, 20.80102], [1.428978, 7.018975, 20.80102], [-1.415801, 3.22323, 0.540811], [-0.711144, 0.865142, 0.540811], [0.721583, 7.285523, 1.583484], [1.431716, 4.927435, 1.583484], [-1.419988, 1.921523, 2.652281], [-0.706957, 4.279611, 2.652281], [0.713186, 6.00047, 3.683738], [-2.840131, 3.642382, 3.683738], [2.873084, 5.354143, 4.779347], [-0.719785, 2.996055, 4.779347], [-0.716667, 5.572901, 15.574572], [-1.410278, 3.214813, 15.574572], [0.697778, 8.530559, 14.421093], [1.455522, 6.172471, 14.421093], [-1.410593, 3.227793, 13.262418], [3.563893, 5.585881, 13.262418], [0.733114, 7.253265, 12.284213], [-2.860058, 4.895177, 12.284213], [2.850842, 6.611504, 11.176826], [-0.697543, 4.253416, 11.176826], [0.71072, 5.988789, 10.165005], [-2.837665, 3.630701, 10.165005], [2.873236, 5.347028, 9.057618], [-0.719936, 2.98894, 9.057618], [-3.550715, 4.656324, 8.079413], [1.423771, 7.014412, 8.079413], [-1.442344, 4.069734, 6.920738], [-0.6846, 1.711646, 6.920738], [1.423455, 7.027392, 5.76726], [0.729844, 4.669304, 5.76726]]}}, {"cell": "(11-22) twin boundary with one Se", "site": "in place of one Co, 0.0 Å from site 1, with like sites only 2.31 Å apart, 11 neighbours at 2.39–2.61 Å and the next at 3.44", "energy_from_the_grain_eV": -0.397, "dft_version": "0.2.0", "k_mesh": [5, 5, 2], "energy_eV": -410865.5495243044, "stress_GPa": [[-0.2218, 0.0069, -0.0053], [0.0069, -0.9268, -0.0257], [-0.0053, -0.0257, -1.2734]], "total_site_moment_bohr_magnetons": 150.41, "start_made_by": "relaxation in the learned potential PET-OMat", "start_angstrom": {"symbols": ["Co", "Co", "Co", "Co", "Co", "Co", "Co", "Co", "Co", "Co", "Co", "Co", "Co", "Co", "Co", "Co", "Co", "Co", "Co", "Co", "Co", "Co", "Co", "Co", "Co", "Co", "Co", "Co", "Co", "Co", "Co", "Co", "Co", "Co", "Co", "Co", "Co", "Co", "Co", "Co", "Co", "Co", "Co", "Co", "Co", "Co", "Co", "Co", "Co", "Co", "Co", "Co", "Co", "Co", "Co", "Co", "Co", "Co", "Co", "Co", "Co", "Co", "Co", "Co", "Co", "Co", "Co", "Co", "Co", "Co", "Co", "Co", "Co", "Co", "Co", "Se", "Co", "Co", "Co", "Co"], "cell": [[4.280244, 4.716176, 0.0], [-4.280244, 4.716176, 0.0], [0.0, 0.786029, 21.322806]], "positions": [[0.735854, 2.531043, 16.573872], [1.424293, 4.889369, 16.573369], [-1.424253, 6.599506, 17.667144], [-0.696005, 8.957995, 17.666332], [-3.557215, 5.961623, 18.695657], [1.43741, 3.604287, 18.695062], [2.86468, 5.313384, 19.761557], [-0.703768, 7.672104, 19.761053], [0.727876, 4.659251, 20.801978], [-2.846152, 7.017155, 20.800809], [2.867843, 3.221621, 0.538741], [-0.706084, 5.579647, 0.537727], [0.725189, 2.566156, 1.576629], [-2.842499, 4.924297, 1.578], [-1.414272, 6.634883, 2.642608], [3.579249, 4.277715, 2.644166], [0.717477, 1.280788, 3.670237], [1.444893, 3.635479, 3.670617], [-1.402351, 5.350858, 4.756901], [-0.715315, 7.71495, 4.764429], [3.566557, 5.574021, 15.589115], [-1.407384, 7.931171, 15.588354], [0.698763, 3.818203, 14.437871], [-2.823212, 6.178363, 14.440021], [-1.409073, 7.950093, 13.28009], [-0.715819, 5.593451, 13.281875], [0.736417, 2.540706, 12.304649], [1.423688, 4.900528, 12.307379], [-1.426059, 6.619044, 11.197726], [-0.695172, 8.9828, 11.198164], [0.714595, 1.288984, 10.187047], [1.453452, 3.631219, 10.180936], [-1.402689, 5.358826, 9.077201], [-0.744203, 7.734475, 9.081933], [0.718914, 4.609798, 8.081333], [1.437364, 2.316463, 8.091322], [2.845462, 4.070738, 6.903299], [-0.732516, 6.404994, 6.884042], [1.435322, 2.307513, 5.757518], [-3.552064, 4.68151, 5.736358], [0.735058, 7.247056, 16.574099], [-2.856093, 4.889096, 16.573554], [2.85607, 6.599403, 17.667593], [-0.696001, 4.24191, 17.666283], [0.722689, 5.961855, 18.695717], [1.437499, 8.320237, 18.695099], [-1.41529, 5.313175, 19.761578], [-0.703406, 2.955828, 19.761149], [0.727397, 9.375135, 20.801636], [1.433919, 7.017578, 20.801222], [-1.41258, 3.221067, 0.53791], [-0.705812, 0.862944, 0.537281], [0.725779, 7.282684, 1.579168], [1.435852, 4.925603, 1.579282], [-1.41614, 1.915996, 2.641017], [-0.701892, 4.27721, 2.642344], [0.719769, 5.999075, 3.682563], [-2.835457, 3.629295, 3.68142], [2.869876, 5.351347, 4.766583], [-0.71949, 2.988379, 4.758459], [-0.714533, 5.573272, 15.588747], [-1.40832, 3.213844, 15.589739], [0.701259, 8.536072, 14.437499], [1.456788, 6.175871, 14.43785], [-1.409597, 3.232536, 13.281345], [3.567357, 5.592468, 13.282149], [0.732711, 7.258171, 12.310493], [-2.858455, 4.898552, 12.297522], [2.856338, 6.618549, 11.20596], [-0.694083, 4.260575, 11.205004], [0.703432, 5.960119, 10.225485], [-2.833231, 3.675161, 10.227293], [2.889143, 5.321609, 9.077263], [-0.678639, 3.004563, 9.090831], [-3.543725, 4.739421, 8.063729], [1.423476, 7.032753, 8.102685], [-1.432763, 4.102882, 6.888072], [-0.615296, 1.718693, 6.869411], [1.413931, 7.01856, 5.745861], [0.726306, 4.63873, 5.750999]]}, "relaxed_by_dft_angstrom": {"symbols": ["Co", "Co", "Co", "Co", "Co", "Co", "Co", "Co", "Co", "Co", "Co", "Co", "Co", "Co", "Co", "Co", "Co", "Co", "Co", "Co", "Co", "Co", "Co", "Co", "Co", "Co", "Co", "Co", "Co", "Co", "Co", "Co", "Co", "Co", "Co", "Co", "Co", "Co", "Co", "Co", "Co", "Co", "Co", "Co", "Co", "Co", "Co", "Co", "Co", "Co", "Co", "Co", "Co", "Co", "Co", "Co", "Co", "Co", "Co", "Co", "Co", "Co", "Co", "Co", "Co", "Co", "Co", "Co", "Co", "Co", "Co", "Co", "Co", "Co", "Co", "Se", "Co", "Co", "Co", "Co"], "cell": [[4.280244, 4.716176, 0.0], [-4.280244, 4.716176, 0.0], [0.0, 0.786029, 21.322806]], "positions": [[0.734524, 2.513331, 16.573992], [1.424519, 4.872135, 16.574811], [-1.427625, 6.584221, 17.666133], [-0.692398, 8.942893, 17.667981], [-3.562389, 5.957579, 18.69758], [1.441568, 3.596873, 18.695862], [2.860697, 5.306146, 19.761481], [-0.701991, 7.66492, 19.761735], [0.72359, 4.653731, 20.796638], [-2.843613, 7.011276, 20.798911], [2.863162, 3.227253, 0.537137], [-0.704496, 5.580725, 0.533449], [0.721407, 2.574257, 1.569345], [-2.845171, 4.931197, 1.574744], [-1.415962, 6.635089, 2.632729], [3.57731, 4.281981, 2.634591], [0.717019, 1.29249, 3.664068], [1.441158, 3.638789, 3.66196], [-1.402662, 5.367123, 4.755661], [-0.721571, 7.726235, 4.753859], [3.56574, 5.551718, 15.596552], [-1.407055, 7.911812, 15.597741], [0.700845, 3.811062, 14.448962], [-2.820447, 6.168556, 14.444427], [-1.407911, 7.964898, 13.291186], [-0.711479, 5.63058, 13.281815], [0.741864, 2.548534, 12.31786], [1.418667, 4.91877, 12.309041], [-1.419981, 6.636873, 11.207024], [-0.699448, 9.002241, 11.209132], [0.724097, 1.27324, 10.203871], [1.444597, 3.626837, 10.19447], [-1.399138, 5.348566, 9.112414], [-0.738511, 7.739471, 9.076812], [0.715107, 4.600784, 8.067241], [1.462967, 2.323548, 8.095035], [2.861151, 4.07131, 6.887875], [-0.717089, 6.392367, 6.902632], [1.440735, 2.322569, 5.765324], [-3.565361, 4.694767, 5.717784], [0.732888, 7.228824, 16.573146], [-2.855184, 4.872314, 16.574269], [2.851893, 6.584976, 17.668547], [-0.69241, 4.226414, 17.667375], [0.717386, 5.957481, 18.697971], [1.44091, 8.313941, 18.696257], [-1.41977, 5.306543, 19.760587], [-0.701293, 2.948408, 19.761382], [0.723218, 9.371794, 20.798605], [1.435679, 7.011754, 20.797663], [-1.418218, 3.225977, 0.534087], [-0.705437, 0.866118, 0.533214], [0.722894, 7.288747, 1.573808], [1.433591, 4.929771, 1.57188], [-1.418436, 1.920058, 2.633035], [-0.706044, 4.277297, 2.636741], [0.720827, 6.010863, 3.675807], [-2.841836, 3.642735, 3.678085], [2.861167, 5.360747, 4.75443], [-0.725396, 2.991361, 4.74372], [-0.713274, 5.548096, 15.59192], [-1.408437, 3.193649, 15.599771], [0.69869, 8.52662, 14.447116], [1.46184, 6.1701, 14.442109], [-1.403843, 3.260841, 13.296973], [3.569516, 5.612767, 13.285411], [0.748635, 7.279785, 12.312683], [-2.852184, 4.918724, 12.301509], [2.866692, 6.622477, 11.218388], [-0.702528, 4.271359, 11.204763], [0.709758, 5.939381, 10.248216], [-2.839032, 3.668904, 10.195593], [2.878508, 5.293788, 9.101592], [-0.669098, 2.999278, 9.089305], [-3.551339, 4.771112, 8.057232], [1.439051, 7.024037, 8.102608], [-1.45075, 4.120744, 6.884804], [-0.622563, 1.72385, 6.866606], [1.404755, 7.023746, 5.716656], [0.725783, 4.63016, 5.731288]]}}, {"cell": "(11-22) twin boundary with one Se", "site": "in place of one Co, 0.0 Å from site 3, with like sites only 2.48 Å apart, 12 neighbours at 2.51–2.62 Å and the next at 3.47", "energy_from_the_grain_eV": -0.216, "dft_version": "0.2.0", "k_mesh": [5, 5, 2], "energy_eV": -410865.3665157915, "stress_GPa": [[-0.4311, -0.0313, -0.0127], [-0.0313, -0.8798, 0.0758], [-0.0127, 0.0758, -1.3366]], "total_site_moment_bohr_magnetons": 150.4, "start_made_by": "relaxation in the learned potential PET-OMat", "start_angstrom": {"symbols": ["Co", "Co", "Co", "Co", "Co", "Co", "Co", "Co", "Co", "Co", "Co", "Co", "Co", "Co", "Co", "Co", "Co", "Co", "Co", "Co", "Co", "Co", "Co", "Co", "Co", "Co", "Co", "Co", "Co", "Co", "Co", "Co", "Co", "Co", "Co", "Co", "Co", "Co", "Co", "Co", "Co", "Co", "Co", "Co", "Co", "Co", "Co", "Co", "Co", "Co", "Co", "Co", "Co", "Co", "Co", "Co", "Co", "Co", "Co", "Co", "Co", "Co", "Co", "Se", "Co", "Co", "Co", "Co", "Co", "Co", "Co", "Co", "Co", "Co", "Co", "Co", "Co", "Co", "Co", "Co"], "cell": [[4.280244, 4.716176, 0.0], [-4.280244, 4.716176, 0.0], [0.0, 0.786029, 21.322806]], "positions": [[0.741326, 2.529915, 16.589529], [1.424576, 4.867685, 16.627978], [-1.425983, 6.598288, 17.689447], [-0.698912, 8.954723, 17.687242], [-3.557812, 5.96501, 18.713921], [1.435078, 3.610176, 18.708126], [2.863949, 5.316966, 19.781413], [-0.706188, 7.674811, 19.78119], [0.727192, 4.660344, 20.819959], [-2.847003, 7.018711, 20.82033], [2.866672, 3.223315, 0.556491], [-0.706146, 5.581962, 0.555842], [0.723678, 2.570144, 1.595555], [-2.843957, 4.928801, 1.594081], [-1.417551, 6.638041, 2.660763], [3.577873, 4.280603, 2.660085], [0.715711, 1.284141, 3.688784], [1.445282, 3.642886, 3.688203], [-1.404188, 5.355054, 4.781389], [-0.715364, 7.713394, 4.780286], [3.615604, 5.546218, 15.610468], [-1.412302, 7.917302, 15.591724], [0.681624, 3.765902, 14.426203], [-2.835966, 6.177665, 14.425413], [-1.413718, 7.939369, 13.256353], [-0.763894, 5.578298, 13.244163], [0.741936, 2.543382, 12.267141], [1.424911, 4.881332, 12.228861], [-1.428143, 6.616913, 11.156135], [-0.695241, 8.972193, 11.157164], [0.713534, 1.281173, 10.15144], [1.444599, 3.642151, 10.156341], [-1.403415, 5.354538, 9.044047], [-0.718088, 7.713443, 9.04452], [0.73325, 4.661209, 8.070414], [1.427213, 2.304405, 8.070499], [2.840499, 4.072396, 6.914996], [-0.679596, 6.430829, 6.915166], [1.427724, 2.310417, 5.765128], [-3.547142, 4.667809, 5.765324], [0.7182, 7.279268, 16.632556], [-2.853503, 4.896161, 16.579074], [2.860852, 6.59775, 17.685352], [-0.694851, 4.240504, 17.687656], [0.722144, 5.966906, 18.720796], [1.437917, 8.323664, 18.715902], [-1.415947, 5.316325, 19.781826], [-0.704749, 2.957848, 19.779353], [0.726012, 9.377821, 20.819907], [1.433071, 7.020865, 20.820555], [-1.41333, 3.223871, 0.556538], [-0.706856, 0.866263, 0.555928], [0.723853, 7.286417, 1.595573], [1.43656, 4.928083, 1.594822], [-1.417649, 1.921865, 2.66098], [-0.702535, 4.280536, 2.66037], [0.71546, 6.000257, 3.688145], [-2.835261, 3.643195, 3.687798], [2.87663, 5.354591, 4.781152], [-0.71504, 2.997723, 4.78025], [-0.765585, 5.557149, 15.602095], [-1.382472, 3.242478, 15.61809], [0.700309, 8.553384, 14.426067], [1.500709, 6.142157, 14.42878], [-1.382611, 3.263582, 13.229168], [3.619065, 5.566643, 13.233941], [0.718147, 7.291517, 12.225976], [-2.852592, 4.908271, 12.27668], [2.858379, 6.616235, 11.160556], [-0.691889, 4.258548, 11.156993], [0.713438, 5.999217, 10.143674], [-2.832533, 3.639272, 10.147724], [2.875653, 5.355818, 9.044711], [-0.71643, 2.995795, 9.046583], [-3.548589, 4.664505, 8.071169], [1.426365, 7.022515, 8.068431], [-1.439917, 4.07295, 6.915314], [-0.680423, 1.714823, 6.914784], [1.428485, 7.026589, 5.762862], [0.732943, 4.669018, 5.764773]]}, "relaxed_by_dft_angstrom": {"symbols": ["Co", "Co", "Co", "Co", "Co", "Co", "Co", "Co", "Co", "Co", "Co", "Co", "Co", "Co", "Co", "Co", "Co", "Co", "Co", "Co", "Co", "Co", "Co", "Co", "Co", "Co", "Co", "Co", "Co", "Co", "Co", "Co", "Co", "Co", "Co", "Co", "Co", "Co", "Co", "Co", "Co", "Co", "Co", "Co", "Co", "Co", "Co", "Co", "Co", "Co", "Co", "Co", "Co", "Co", "Co", "Co", "Co", "Co", "Co", "Co", "Co", "Co", "Co", "Se", "Co", "Co", "Co", "Co", "Co", "Co", "Co", "Co", "Co", "Co", "Co", "Co", "Co", "Co", "Co", "Co"], "cell": [[4.280244, 4.716176, 0.0], [-4.280244, 4.716176, 0.0], [0.0, 0.786029, 21.322806]], "positions": [[0.737756, 2.52476, 16.610797], [1.429225, 4.858009, 16.609617], [-1.420558, 6.591523, 17.688164], [-0.710401, 8.943611, 17.679354], [-3.55931, 5.958321, 18.722787], [1.436621, 3.586966, 18.713985], [2.864624, 5.308006, 19.791277], [-0.705453, 7.653141, 19.775771], [0.723001, 4.659065, 20.825938], [-2.845879, 7.007364, 20.822184], [2.862786, 3.22341, 0.559128], [-0.704245, 5.578529, 0.558922], [0.718759, 2.574466, 1.596972], [-2.841813, 4.928017, 1.595231], [-1.424173, 6.641047, 2.660411], [3.581669, 4.27805, 2.657195], [0.708599, 1.299012, 3.689751], [1.448082, 3.652995, 3.689287], [-1.409621, 5.369985, 4.78259], [-0.716229, 7.724501, 4.780914], [3.623601, 5.543448, 15.60655], [-1.40971, 7.901353, 15.592739], [0.686383, 3.712444, 14.431826], [-2.791651, 6.162767, 14.429037], [-1.408983, 7.943626, 13.258051], [-0.729426, 5.573534, 13.231799], [0.741561, 2.55679, 12.250243], [1.429744, 4.890526, 12.250534], [-1.422028, 6.622871, 11.153558], [-0.707763, 8.974684, 11.170099], [0.712602, 1.282821, 10.147533], [1.446001, 3.634118, 10.150921], [-1.398615, 5.356793, 9.040006], [-0.721263, 7.706693, 9.045183], [0.733428, 4.647796, 8.064418], [1.426874, 2.285527, 8.070632], [2.836664, 4.083009, 6.910494], [-0.677336, 6.446226, 6.911037], [1.425854, 2.326998, 5.760864], [-3.552902, 4.682728, 5.758026], [0.710253, 7.285955, 16.656595], [-2.861934, 4.891878, 16.598936], [2.857978, 6.59638, 17.700857], [-0.703521, 4.220425, 17.693992], [0.726801, 5.945754, 18.72512], [1.430699, 8.303143, 18.718257], [-1.417126, 5.312769, 19.785483], [-0.704367, 2.943358, 19.783983], [0.722781, 9.377123, 20.829345], [1.433325, 7.007354, 20.820228], [-1.41828, 3.227941, 0.560723], [-0.70587, 0.86192, 0.557655], [0.720277, 7.290117, 1.596992], [1.438437, 4.925402, 1.592886], [-1.424154, 1.92535, 2.66061], [-0.69857, 4.278198, 2.659013], [0.709573, 6.01381, 3.689036], [-2.832898, 3.654007, 3.688558], [2.871837, 5.367914, 4.781953], [-0.717068, 3.010392, 4.783026], [-0.737181, 5.515517, 15.599559], [-1.39537, 3.230278, 15.623449], [0.726612, 8.576655, 14.426795], [1.489138, 6.184571, 14.429658], [-1.389617, 3.290534, 13.229674], [3.62481, 5.593688, 13.245637], [0.716851, 7.321483, 12.20184], [-2.860866, 4.926096, 12.257804], [2.85739, 6.627599, 11.147244], [-0.69992, 4.250734, 11.145655], [0.71949, 5.987617, 10.144026], [-2.840368, 3.635491, 10.140927], [2.878089, 5.354207, 9.035065], [-0.717816, 2.993318, 9.034875], [-3.550996, 4.658199, 8.064262], [1.423883, 7.006948, 8.071099], [-1.447589, 4.090278, 6.912229], [-0.682236, 1.727873, 6.911209], [1.427707, 7.041507, 5.759757], [0.726391, 4.684979, 5.757184]]}}, {"cell": "(11-22) twin boundary with one Se", "site": "in place of one Co, 0.0 Å from site 2, with like sites only 2.46 Å apart, 12 neighbours at 2.49–2.64 Å and the next at 3.45", "energy_from_the_grain_eV": 0.012, "dft_version": "0.2.0", "k_mesh": [5, 5, 2], "energy_eV": -410865.136162358, "stress_GPa": [[-0.3377, 0.0165, 0.0296], [0.0165, -0.8349, 0.0236], [0.0296, 0.0236, -1.433]], "total_site_moment_bohr_magnetons": 150.42, "start_made_by": "relaxation in the learned potential PET-OMat", "start_angstrom": {"symbols": ["Co", "Co", "Co", "Co", "Co", "Co", "Co", "Co", "Co", "Co", "Co", "Co", "Co", "Co", "Co", "Co", "Co", "Co", "Co", "Co", "Co", "Co", "Co", "Co", "Co", "Co", "Co", "Co", "Co", "Co", "Co", "Co", "Co", "Co", "Co", "Co", "Co", "Co", "Co", "Co", "Co", "Co", "Co", "Co", "Co", "Co", "Co", "Co", "Co", "Co", "Co", "Co", "Co", "Co", "Co", "Co", "Co", "Co", "Co", "Co", "Co", "Co", "Co", "Co", "Co", "Co", "Co", "Co", "Co", "Co", "Co", "Co", "Se", "Co", "Co", "Co", "Co", "Co", "Co", "Co"], "cell": [[4.280244, 4.716176, 0.0], [-4.280244, 4.716176, 0.0], [0.0, 0.786029, 21.322806]], "positions": [[0.73498, 2.529456, 16.578963], [1.423627, 4.888474, 16.577604], [-1.424121, 6.598349, 17.67065], [-0.695193, 8.957493, 17.670628], [-3.556768, 5.961823, 18.69895], [1.4388, 3.604479, 18.697652], [2.86586, 5.314186, 19.764465], [-0.701813, 7.67314, 19.762912], [0.72939, 4.660685, 20.803473], [-2.843644, 7.019454, 20.802162], [2.87064, 3.223518, 0.539318], [-0.703021, 5.582305, 0.538055], [0.728877, 2.570507, 1.578599], [-2.839688, 4.928318, 1.577725], [-1.41261, 6.637713, 2.643972], [3.582891, 4.280832, 2.641874], [0.721221, 1.283906, 3.672387], [1.450458, 3.6427, 3.671715], [-1.394633, 5.355773, 4.763535], [-0.704984, 7.715248, 4.759897], [3.566505, 5.571254, 15.597344], [-1.409961, 7.92944, 15.594722], [0.697051, 3.81471, 14.443554], [-2.825716, 6.171615, 14.444636], [-1.415362, 7.940938, 13.28878], [-0.717548, 5.587796, 13.284316], [0.730153, 2.542449, 12.313313], [1.41319, 4.901056, 12.315364], [-1.437205, 6.606299, 11.19252], [-0.692613, 8.942351, 11.241591], [0.746949, 1.28695, 10.201629], [1.414008, 3.602962, 10.208086], [-1.407078, 5.349322, 9.068951], [-0.711553, 7.661199, 9.075489], [0.681994, 4.642898, 8.058355], [1.435796, 2.306891, 8.075412], [2.857785, 4.037568, 6.845391], [-0.681935, 6.429596, 6.908644], [1.439619, 2.310334, 5.746963], [-3.536625, 4.667976, 5.742825], [0.733965, 7.245046, 16.578566], [-2.854936, 4.887029, 16.578049], [2.85558, 6.59916, 17.672178], [-0.695266, 4.241135, 17.668683], [0.723155, 5.96168, 18.698951], [1.438729, 8.320601, 18.697812], [-1.414254, 5.314066, 19.763795], [-0.701563, 2.957318, 19.763124], [0.729339, 9.376774, 20.803251], [1.436473, 7.019507, 20.802089], [-1.410247, 3.223136, 0.53923], [-0.702251, 0.86653, 0.537806], [0.728105, 7.284938, 1.579037], [1.442121, 4.929084, 1.577253], [-1.411186, 1.923145, 2.642749], [-0.695651, 4.283808, 2.639431], [0.723239, 5.999292, 3.673338], [-2.828153, 3.642036, 3.671354], [2.878682, 5.357991, 4.760052], [-0.712636, 3.00248, 4.761717], [-0.714935, 5.571508, 15.591291], [-1.40888, 3.209792, 15.593943], [0.698671, 8.530943, 14.445578], [1.456902, 6.17209, 14.44277], [-1.410668, 3.230782, 13.281051], [3.5643, 5.584292, 13.292979], [0.728221, 7.26283, 12.316584], [-2.859938, 4.898499, 12.315118], [2.845614, 6.636109, 11.243698], [-0.703636, 4.255168, 11.201647], [0.66618, 6.012031, 10.209393], [-2.837981, 3.64258, 10.196702], [2.86307, 5.346355, 9.009729], [-0.720983, 3.03102, 9.058901], [-3.506744, 4.661559, 8.057986], [1.388467, 7.077715, 8.065317], [-1.441705, 4.084659, 6.92119], [-0.632722, 1.764537, 6.836305], [1.430238, 7.025223, 5.758222], [0.738605, 4.66788, 5.755737]]}, "relaxed_by_dft_angstrom": {"symbols": ["Co", "Co", "Co", "Co", "Co", "Co", "Co", "Co", "Co", "Co", "Co", "Co", "Co", "Co", "Co", "Co", "Co", "Co", "Co", "Co", "Co", "Co", "Co", "Co", "Co", "Co", "Co", "Co", "Co", "Co", "Co", "Co", "Co", "Co", "Co", "Co", "Co", "Co", "Co", "Co", "Co", "Co", "Co", "Co", "Co", "Co", "Co", "Co", "Co", "Co", "Co", "Co", "Co", "Co", "Co", "Co", "Co", "Co", "Co", "Co", "Co", "Co", "Co", "Co", "Co", "Co", "Co", "Co", "Co", "Co", "Co", "Co", "Se", "Co", "Co", "Co", "Co", "Co", "Co", "Co"], "cell": [[4.280244, 4.716176, 0.0], [-4.280244, 4.716176, 0.0], [0.0, 0.786029, 21.322806]], "positions": [[0.7348, 2.515059, 16.578799], [1.425083, 4.873901, 16.57588], [-1.428191, 6.588608, 17.671933], [-0.692315, 8.946591, 17.672321], [-3.56234, 5.960624, 18.700731], [1.442402, 3.603583, 18.700118], [2.86181, 5.310362, 19.765188], [-0.699333, 7.66892, 19.763715], [0.724074, 4.657573, 20.800755], [-2.841799, 7.016548, 20.799638], [2.864909, 3.227056, 0.536652], [-0.700615, 5.587211, 0.53542], [0.723609, 2.579525, 1.576984], [-2.839174, 4.940897, 1.574193], [-1.416349, 6.644737, 2.637632], [3.584458, 4.286235, 2.631952], [0.719668, 1.296955, 3.675376], [1.452779, 3.655808, 3.66344], [-1.396325, 5.372924, 4.760357], [-0.702902, 7.729411, 4.751697], [3.566029, 5.557781, 15.60641], [-1.405486, 7.914254, 15.601317], [0.69811, 3.805216, 14.452142], [-2.823075, 6.162558, 14.456016], [-1.412926, 7.953528, 13.292777], [-0.716297, 5.584496, 13.299039], [0.74112, 2.553217, 12.323177], [1.406557, 4.902308, 12.326213], [-1.431541, 6.588926, 11.215343], [-0.698708, 8.933648, 11.250005], [0.750292, 1.286046, 10.198035], [1.408249, 3.582716, 10.215626], [-1.410283, 5.346364, 9.065664], [-0.716419, 7.641967, 9.097315], [0.690773, 4.644234, 8.056447], [1.433393, 2.305529, 8.069966], [2.868708, 4.031536, 6.865573], [-0.687574, 6.422549, 6.901028], [1.446336, 2.340315, 5.737652], [-3.525122, 4.680303, 5.742818], [0.734984, 7.232135, 16.578561], [-2.853526, 4.872802, 16.580113], [2.850784, 6.590048, 17.672867], [-0.691692, 4.229167, 17.670911], [0.718367, 5.95951, 18.70015], [1.442039, 8.319524, 18.70067], [-1.418741, 5.310539, 19.764342], [-0.699216, 2.953332, 19.764228], [0.724894, 9.374803, 20.802197], [1.438298, 7.016542, 20.798242], [-1.416132, 3.228621, 0.538022], [-0.700871, 0.871979, 0.535345], [0.72437, 7.294062, 1.573935], [1.443052, 4.937024, 1.569663], [-1.414782, 1.925127, 2.640626], [-0.69595, 4.286372, 2.630894], [0.720226, 6.007247, 3.661538], [-2.832204, 3.654972, 3.657501], [2.881359, 5.366798, 4.763989], [-0.718343, 3.01776, 4.749414], [-0.713419, 5.55839, 15.602963], [-1.406152, 3.197778, 15.596451], [0.698915, 8.524569, 14.451738], [1.458005, 6.169714, 14.44979], [-1.412724, 3.240705, 13.280177], [3.565272, 5.593256, 13.301848], [0.72492, 7.271712, 12.311061], [-2.861742, 4.898287, 12.325519], [2.853446, 6.627797, 11.250931], [-0.703197, 4.25358, 11.20266], [0.668645, 6.011085, 10.194634], [-2.832759, 3.63519, 10.210022], [2.858129, 5.35249, 9.055356], [-0.726676, 3.025343, 9.045751], [-3.524829, 4.65326, 8.069679], [1.393505, 7.1002, 8.02346], [-1.431536, 4.083182, 6.906064], [-0.617644, 1.772775, 6.817021], [1.420734, 7.031178, 5.725916], [0.738848, 4.683412, 5.745433]]}}, {"cell": "clean (10-13) twin boundary", "dft_version": "0.2.0", "k_mesh": [5, 4, 2], "energy_eV": -492624.10364061885, "stress_GPa": [[1.2645, -0.041, 0.0491], [-0.041, -0.2056, 0.6245], [0.0491, 0.6245, -1.3736]], "total_site_moment_bohr_magnetons": 182.85, "start_made_by": "relaxation in the learned potential PET-OMat", "start_angstrom": {"symbols": ["Co", "Co", "Co", "Co", "Co", "Co", "Co", "Co", "Co", "Co", "Co", "Co", "Co", "Co", "Co", "Co", "Co", "Co", "Co", "Co", "Co", "Co", "Co", "Co", "Co", "Co", "Co", "Co", "Co", "Co", "Co", "Co", "Co", "Co", "Co", "Co", "Co", "Co", "Co", "Co", "Co", "Co", "Co", "Co", "Co", "Co", "Co", "Co", "Co", "Co", "Co", "Co", "Co", "Co", "Co", "Co", "Co", "Co", "Co", "Co", "Co", "Co", "Co", "Co", "Co", "Co", "Co", "Co", "Co", "Co", "Co", "Co", "Co", "Co", "Co", "Co", "Co", "Co", "Co", "Co", "Co", "Co", "Co", "Co", "Co", "Co", "Co", "Co", "Co", "Co", "Co", "Co", "Co", "Co", "Co", "Co"], "cell": [[7.4136, -0.0, -0.0], [-1.2356, 7.573413, -0.0], [-1.215007, 3.408036, 18.323157]], "positions": [[-0.071308, 6.622977, 14.481164], [2.400143, 10.134631, 14.23582], [1.165683, 8.470798, 15.61734], [-0.070311, 4.372035, 15.399248], [2.402095, 10.296046, 16.721732], [1.16606, 6.199172, 16.549107], [-0.068477, 4.54036, 17.865821], [-0.068237, 8.03134, 17.679883], [2.383431, 2.960263, 0.669732], [2.383671, 6.451243, 0.483794], [1.149134, 4.792431, 1.800508], [-0.086902, 0.695556, 1.627882], [2.385504, 6.619567, 2.950367], [1.149511, 2.520805, 2.732275], [-0.084949, 0.856972, 4.113794], [2.386501, 4.368625, 3.86845], [3.635179, 8.303129, 13.210129], [1.162331, 4.779273, 13.293184], [-0.075213, 2.949952, 12.064503], [-0.074289, 6.498415, 12.054003], [1.15883, 4.775444, 10.830948], [1.159183, 8.288173, 10.879035], [2.392717, 6.615387, 9.615849], [1.15929, 2.550564, 9.904503], [1.155904, 8.441039, 8.445111], [-0.077523, 4.376215, 8.733765], [1.156011, 2.70343, 7.470579], [1.156364, 6.216159, 7.518666], [2.389483, 4.493188, 6.295611], [2.390407, 8.041651, 6.285111], [1.152863, 6.21233, 5.05643], [1.151215, 2.688474, 5.139485], [2.399892, 6.622977, 14.481164], [4.871343, 10.134631, 14.23582], [3.636883, 8.470798, 15.61734], [2.400889, 4.372035, 15.399248], [4.873295, 10.296046, 16.721732], [3.63726, 6.199172, 16.549107], [2.402723, 4.54036, 17.865821], [2.402963, 8.03134, 17.679883], [4.854631, 2.960263, 0.669732], [4.854871, 6.451243, 0.483794], [3.620334, 4.792431, 1.800508], [2.384298, 0.695556, 1.627882], [4.856704, 6.619567, 2.950367], [3.620711, 2.520805, 2.732275], [2.386251, 0.856972, 4.113794], [4.857701, 4.368625, 3.86845], [-1.307221, 8.303129, 13.210129], [3.633531, 4.779273, 13.293184], [2.395987, 2.949952, 12.064503], [2.396911, 6.498415, 12.054003], [3.63003, 4.775444, 10.830948], [3.630383, 8.288173, 10.879035], [4.863917, 6.615387, 9.615849], [3.63049, 2.550564, 9.904503], [3.627104, 8.441039, 8.445111], [2.393677, 4.376215, 8.733765], [3.627211, 2.70343, 7.470579], [3.627564, 6.216159, 7.518666], [4.860683, 4.493188, 6.295611], [4.861607, 8.041651, 6.285111], [3.624063, 6.21233, 5.05643], [3.622415, 2.688474, 5.139485], [4.871092, 6.622977, 14.481164], [-0.071057, 10.134631, 14.23582], [-1.305517, 8.470798, 15.61734], [4.872089, 4.372035, 15.399248], [-0.069105, 10.296046, 16.721732], [-1.30514, 6.199172, 16.549107], [4.873923, 4.54036, 17.865821], [4.874163, 8.03134, 17.679883], [-0.087769, 2.960263, 0.669732], [-0.087529, 6.451243, 0.483794], [6.091534, 4.792431, 1.800508], [4.855498, 0.695556, 1.627882], [-0.085696, 6.619567, 2.950367], [6.091911, 2.520805, 2.732275], [4.857451, 0.856972, 4.113794], [-0.084699, 4.368625, 3.86845], [1.163979, 8.303129, 13.210129], [6.104731, 4.779273, 13.293184], [4.867187, 2.949952, 12.064503], [4.868111, 6.498415, 12.054003], [6.10123, 4.775444, 10.830948], [-1.312017, 8.288173, 10.879035], [-0.078483, 6.615387, 9.615849], [6.10169, 2.550564, 9.904503], [-1.315296, 8.441039, 8.445111], [4.864877, 4.376215, 8.733765], [6.098411, 2.70343, 7.470579], [6.098764, 6.216159, 7.518666], [-0.081717, 4.493188, 6.295611], [-0.080793, 8.041651, 6.285111], [6.095263, 6.21233, 5.05643], [6.093615, 2.688474, 5.139485]]}, "relaxed_by_dft_angstrom": {"symbols": ["Co", "Co", "Co", "Co", "Co", "Co", "Co", "Co", "Co", "Co", "Co", "Co", "Co", "Co", "Co", "Co", "Co", "Co", "Co", "Co", "Co", "Co", "Co", "Co", "Co", "Co", "Co", "Co", "Co", "Co", "Co", "Co", "Co", "Co", "Co", "Co", "Co", "Co", "Co", "Co", "Co", "Co", "Co", "Co", "Co", "Co", "Co", "Co", "Co", "Co", "Co", "Co", "Co", "Co", "Co", "Co", "Co", "Co", "Co", "Co", "Co", "Co", "Co", "Co", "Co", "Co", "Co", "Co", "Co", "Co", "Co", "Co", "Co", "Co", "Co", "Co", "Co", "Co", "Co", "Co", "Co", "Co", "Co", "Co", "Co", "Co", "Co", "Co", "Co", "Co", "Co", "Co", "Co", "Co", "Co", "Co"], "cell": [[7.4136, 0.0, 0.0], [-1.2356, 7.573413, 0.0], [-1.215007, 3.408036, 18.323157]], "positions": [[-0.06932, 6.64885, 14.47396], [2.400984, 10.188951, 14.239893], [1.166637, 8.493924, 15.610114], [-0.069882, 4.396785, 15.414468], [2.402877, 10.306472, 16.720107], [1.166482, 6.215333, 16.553379], [-0.067511, 4.54457, 17.866509], [-0.068581, 8.035026, 17.674411], [2.383775, 2.956576, 0.675203], [2.382705, 6.447033, 0.483105], [1.148712, 4.776269, 1.796236], [-0.087683, 0.68513, 1.629508], [2.385076, 6.594818, 2.935146], [1.148557, 2.497679, 2.739501], [-0.08579, 0.802652, 4.109722], [2.384514, 4.342753, 3.875654], [3.637808, 8.35349, 13.205769], [1.164238, 4.825351, 13.292336], [-0.073833, 2.960245, 12.063854], [-0.073758, 6.544958, 12.053278], [1.159217, 4.806254, 10.841246], [1.15712, 8.32475, 10.874947], [2.392562, 6.612077, 9.636264], [1.158405, 2.586865, 9.895426], [1.156789, 8.404738, 8.454189], [-0.077368, 4.379525, 8.713351], [1.158074, 2.666853, 7.474667], [1.155977, 6.185349, 7.508368], [2.388952, 4.446644, 6.296336], [2.389027, 8.031358, 6.285761], [1.150956, 6.166251, 5.057279], [1.148586, 2.638112, 5.143846], [2.40188, 6.64885, 14.47396], [4.872184, 10.188951, 14.239893], [3.637837, 8.493924, 15.610114], [2.401318, 4.396785, 15.414468], [4.874077, 10.306472, 16.720107], [3.637682, 6.215333, 16.553379], [2.403689, 4.54457, 17.866509], [2.402619, 8.035026, 17.674411], [4.854975, 2.956576, 0.675203], [4.853905, 6.447033, 0.483105], [3.619912, 4.776269, 1.796236], [2.383517, 0.68513, 1.629508], [4.856276, 6.594818, 2.935146], [3.619757, 2.497679, 2.739501], [2.38541, 0.802652, 4.109722], [4.855714, 4.342753, 3.875654], [-1.304592, 8.35349, 13.205769], [3.635438, 4.825351, 13.292336], [2.397367, 2.960245, 12.063854], [2.397442, 6.544958, 12.053278], [3.630417, 4.806254, 10.841246], [3.62832, 8.32475, 10.874947], [4.863762, 6.612077, 9.636264], [3.629605, 2.586865, 9.895426], [3.627989, 8.404738, 8.454189], [2.393832, 4.379525, 8.713351], [3.629274, 2.666853, 7.474667], [3.627177, 6.185349, 7.508368], [4.860152, 4.446644, 6.296336], [4.860227, 8.031358, 6.285761], [3.622156, 6.166251, 5.057279], [3.619786, 2.638112, 5.143846], [4.87308, 6.64885, 14.47396], [-0.070216, 10.188951, 14.239893], [-1.304563, 8.493924, 15.610114], [4.872518, 4.396785, 15.414468], [-0.068323, 10.306472, 16.720107], [-1.304718, 6.215333, 16.553379], [4.874889, 4.54457, 17.866509], [4.873819, 8.035026, 17.674411], [-0.087425, 2.956576, 0.675203], [-0.088495, 6.447033, 0.483105], [6.091112, 4.776269, 1.796236], [4.854717, 0.68513, 1.629508], [-0.086124, 6.594818, 2.935146], [6.090957, 2.497679, 2.739501], [4.85661, 0.802652, 4.109722], [-0.086686, 4.342753, 3.875654], [1.166608, 8.35349, 13.205769], [6.106638, 4.825351, 13.292336], [4.868567, 2.960245, 12.063854], [4.868642, 6.544958, 12.053278], [6.101617, 4.806254, 10.841246], [-1.31408, 8.32475, 10.874947], [-0.078638, 6.612077, 9.636264], [6.100805, 2.586865, 9.895426], [-1.314411, 8.404738, 8.454189], [4.865032, 4.379525, 8.713351], [6.100474, 2.666853, 7.474667], [6.098377, 6.185349, 7.508368], [-0.082248, 4.446644, 6.296336], [-0.082173, 8.031358, 6.285761], [6.093356, 6.166251, 5.057279], [6.090986, 2.638112, 5.143846]]}}, {"cell": "(10-13) twin boundary with one Se", "site": "in place of one Co, 0.1 Å from site 4, with like sites only 2.47 Å apart, 12 neighbours at 2.53–2.62 Å and the next at 3.52", "energy_from_the_grain_eV": -0.272, "dft_version": "0.2.0", "k_mesh": [5, 4, 2], "energy_eV": -492969.97908404836, "stress_GPa": [[-0.3056, -0.0139, 0.0259], [-0.0139, -1.0591, 0.6417], [0.0259, 0.6417, -2.8969]], "total_site_moment_bohr_magnetons": 180.56, "start_made_by": "relaxation in the learned potential PET-OMat", "start_angstrom": {"symbols": ["Co", "Co", "Co", "Co", "Co", "Co", "Co", "Co", "Co", "Co", "Co", "Co", "Co", "Co", "Co", "Co", "Co", "Co", "Co", "Co", "Co", "Co", "Co", "Co", "Co", "Co", "Co", "Co", "Co", "Se", "Co", "Co", "Co", "Co", "Co", "Co", "Co", "Co", "Co", "Co", "Co", "Co", "Co", "Co", "Co", "Co", "Co", "Co", "Co", "Co", "Co", "Co", "Co", "Co", "Co", "Co", "Co", "Co", "Co", "Co", "Co", "Co", "Co", "Co", "Co", "Co", "Co", "Co", "Co", "Co", "Co", "Co", "Co", "Co", "Co", "Co", "Co", "Co", "Co", "Co", "Co", "Co", "Co", "Co", "Co", "Co", "Co", "Co", "Co", "Co", "Co", "Co", "Co", "Co", "Co", "Co"], "cell": [[7.4136, 0.0, 0.0], [-1.2356, 7.573413, 0.0], [-1.215007, 3.408036, 18.323157]], "positions": [[-0.067011, 6.65496, 14.482709], [2.403233, 10.194624, 14.249605], [1.168428, 8.499304, 15.617827], [-0.067916, 4.402051, 15.419908], [2.404111, 10.311616, 16.722634], [1.168137, 6.219578, 16.555716], [-0.067181, 4.548318, 17.864197], [-0.067764, 8.038987, 17.673519], [2.383129, 2.961492, 0.669458], [2.383284, 6.450447, 0.478584], [1.148909, 4.780295, 1.789011], [-0.086921, 0.689517, 1.622904], [2.385151, 6.589756, 2.924209], [1.143002, 2.504408, 2.730949], [-0.085291, 0.79754, 4.103797], [2.383345, 4.335283, 3.868271], [3.641229, 8.358275, 13.224328], [1.165853, 4.830814, 13.304046], [-0.072907, 2.965805, 12.078078], [-0.07341, 6.548778, 12.0683], [1.159903, 4.812491, 10.857861], [1.154742, 8.330085, 10.899172], [2.392836, 6.612055, 9.657608], [1.153507, 2.593524, 9.910364], [1.13618, 8.434863, 8.533895], [-0.075437, 4.391941, 8.72445], [1.147104, 2.676464, 7.484649], [1.131233, 6.150222, 7.551564], [2.384236, 4.443048, 6.30098], [2.394603, 8.049456, 6.291762], [1.125402, 6.128743, 5.021641], [1.133962, 2.645048, 5.141305], [2.404516, 6.653537, 14.483946], [4.874774, 10.193987, 14.24891], [3.639412, 8.499238, 15.617945], [2.403028, 4.40131, 15.419774], [4.875663, 10.310967, 16.721237], [3.640193, 6.219395, 16.555133], [2.404909, 4.550347, 17.862701], [2.404144, 8.038087, 17.674493], [4.857052, 2.960953, 0.668222], [4.856323, 6.449399, 0.4778], [3.620466, 4.781919, 1.787837], [2.383412, 0.687255, 1.617597], [4.861606, 6.593855, 2.920067], [3.622182, 2.505363, 2.723416], [2.362387, 0.826106, 4.035444], [4.85612, 4.348965, 3.875286], [-1.300815, 8.359964, 13.214006], [3.637595, 4.830932, 13.30418], [2.397099, 2.967191, 12.079355], [2.397972, 6.550141, 12.068651], [3.631614, 4.815734, 10.859664], [3.627781, 8.329474, 10.900202], [4.868634, 6.615805, 9.659559], [3.631536, 2.596498, 9.923302], [3.650445, 8.432855, 8.533532], [2.391442, 4.378208, 8.733193], [3.629173, 2.718618, 7.524506], [3.653565, 6.144694, 7.551154], [4.868952, 4.436873, 6.300464], [4.917782, 8.026979, 6.289406], [3.647922, 6.124271, 5.024131], [3.618624, 2.680385, 5.112557], [4.876573, 6.654633, 14.482851], [-0.06821, 10.194017, 14.249029], [-1.302792, 8.499315, 15.614455], [4.87448, 4.401705, 15.419992], [-0.067029, 10.311539, 16.721984], [-1.302451, 6.220002, 16.554986], [4.877327, 4.548431, 17.864056], [4.875921, 8.038264, 17.673163], [-0.086603, 2.960406, 0.668696], [-0.088735, 6.449058, 0.477763], [6.091037, 4.775547, 1.790307], [4.856397, 0.686212, 1.617737], [-0.091383, 6.595275, 2.918822], [6.095342, 2.49918, 2.729538], [4.878769, 0.823753, 4.037156], [-0.085605, 4.353908, 3.872136], [1.170585, 8.35887, 13.223546], [6.108901, 4.830534, 13.303935], [4.870768, 2.966945, 12.080064], [4.87088, 6.549723, 12.068596], [6.102341, 4.808724, 10.85593], [-1.315193, 8.330064, 10.887225], [-0.083036, 6.615446, 9.660064], [6.104754, 2.588679, 9.910724], [-1.312372, 8.402037, 8.466054], [4.868018, 4.390766, 8.72485], [6.112388, 2.675628, 7.487397], [6.098465, 6.180993, 7.520572], [-0.086668, 4.447477, 6.300098], [-0.137349, 8.028691, 6.287248], [6.092483, 6.161169, 5.053474], [6.10354, 2.644892, 5.136865]]}, "relaxed_by_dft_angstrom": {"symbols": ["Co", "Co", "Co", "Co", "Co", "Co", "Co", "Co", "Co", "Co", "Co", "Co", "Co", "Co", "Co", "Co", "Co", "Co", "Co", "Co", "Co", "Co", "Co", "Co", "Co", "Co", "Co", "Co", "Co", "Se", "Co", "Co", "Co", "Co", "Co", "Co", "Co", "Co", "Co", "Co", "Co", "Co", "Co", "Co", "Co", "Co", "Co", "Co", "Co", "Co", "Co", "Co", "Co", "Co", "Co", "Co", "Co", "Co", "Co", "Co", "Co", "Co", "Co", "Co", "Co", "Co", "Co", "Co", "Co", "Co", "Co", "Co", "Co", "Co", "Co", "Co", "Co", "Co", "Co", "Co", "Co", "Co", "Co", "Co", "Co", "Co", "Co", "Co", "Co", "Co", "Co", "Co", "Co", "Co", "Co", "Co"], "cell": [[7.4136, 0.0, 0.0], [-1.2356, 7.573413, 0.0], [-1.215007, 3.408036, 18.323157]], "positions": [[-0.065604, 6.653202, 14.475679], [2.404629, 10.188109, 14.260549], [1.168869, 8.50339, 15.606952], [-0.068171, 4.398466, 15.428028], [2.405578, 10.314508, 16.714528], [1.168526, 6.212215, 16.563609], [-0.065189, 4.551371, 17.856149], [-0.067237, 8.033391, 17.681294], [2.383198, 2.969137, 0.65596], [2.383308, 6.444032, 0.483065], [1.150114, 4.78457, 1.780554], [-0.087694, 0.682482, 1.6324], [2.386028, 6.599441, 2.910523], [1.14737, 2.494977, 2.740446], [-0.084565, 0.815983, 4.086199], [2.388308, 4.328565, 3.87883], [3.644091, 8.347181, 13.231417], [1.165795, 4.820273, 13.294028], [-0.072298, 2.950702, 12.073509], [-0.074186, 6.535936, 12.066273], [1.158364, 4.799084, 10.864461], [1.151563, 8.318994, 10.898312], [2.391437, 6.619002, 9.663455], [1.154313, 2.58425, 9.898463], [1.134076, 8.456281, 8.542359], [-0.077956, 4.39323, 8.727873], [1.142829, 2.696705, 7.485002], [1.128087, 6.166948, 7.536122], [2.383184, 4.453124, 6.298672], [2.385771, 7.977554, 6.296243], [1.125962, 6.137684, 5.030261], [1.131667, 2.665608, 5.136057], [2.405926, 6.651506, 14.480677], [4.877048, 10.188466, 14.257022], [3.640026, 8.504726, 15.606586], [2.404046, 4.395863, 15.427963], [4.876748, 10.314386, 16.712232], [3.640511, 6.212291, 16.5646], [2.405682, 4.556386, 17.851726], [2.405106, 8.028579, 17.685592], [4.857528, 2.967109, 0.65737], [4.858472, 6.443752, 0.485263], [3.622001, 4.789239, 1.775893], [2.384639, 0.677581, 1.630935], [4.862439, 6.593314, 2.917499], [3.621026, 2.501057, 2.727348], [2.364299, 0.842247, 4.038498], [4.85596, 4.336562, 3.881969], [-1.2977, 8.350129, 13.220788], [3.638837, 4.8202, 13.292894], [2.395889, 2.95584, 12.083111], [2.396659, 6.535006, 12.074296], [3.631085, 4.80881, 10.869233], [3.624621, 8.318338, 10.900489], [4.864868, 6.609945, 9.655237], [3.626007, 2.599739, 9.929399], [3.650077, 8.452892, 8.544191], [2.392899, 4.38033, 8.722291], [3.629509, 2.72095, 7.524006], [3.653877, 6.169956, 7.532472], [4.8689, 4.461406, 6.298266], [4.929295, 8.037871, 6.292268], [3.648307, 6.141771, 5.036928], [3.622484, 2.685334, 5.118707], [4.877532, 6.652118, 14.477867], [-0.06763, 10.187914, 14.258563], [-1.302106, 8.500981, 15.604777], [4.875342, 4.397148, 15.428973], [-0.066734, 10.315021, 16.711452], [-1.301481, 6.211374, 16.567115], [4.876837, 4.553065, 17.8544], [4.877248, 8.032244, 17.679646], [-0.085266, 2.966128, 0.659376], [-0.087941, 6.442764, 0.485903], [6.091527, 4.785044, 1.776789], [4.857558, 0.675831, 1.631834], [-0.091513, 6.599452, 2.912886], [6.094655, 2.494187, 2.740538], [4.87853, 0.839293, 4.036997], [-0.086375, 4.349858, 3.868871], [1.173451, 8.349357, 13.229534], [6.11071, 4.819855, 13.293007], [4.871895, 2.953031, 12.083632], [4.872539, 6.53762, 12.070316], [6.100033, 4.800863, 10.864876], [-1.321359, 8.319971, 10.884933], [-0.085449, 6.614987, 9.65691], [6.098755, 2.583076, 9.8982], [-1.313667, 8.421035, 8.476869], [4.86454, 4.385217, 8.718523], [6.114803, 2.691411, 7.482578], [6.095871, 6.193956, 7.512691], [-0.086977, 4.472644, 6.298142], [-0.149456, 8.038611, 6.292171], [6.092119, 6.177019, 5.062733], [6.109501, 2.661918, 5.136162]]}}, {"cell": "(10-13) twin boundary with one Se", "site": "in place of one Co, 0.0 Å from site 1, with like sites only 2.33 Å apart, 11 neighbours at 2.38–2.56 Å and the next at 3.40", "energy_from_the_grain_eV": -0.268, "dft_version": "0.2.0", "k_mesh": [5, 4, 2], "energy_eV": -492969.99521787843, "stress_GPa": [[0.1205, -0.0098, 0.0292], [-0.0098, -1.1689, 0.5638], [0.0292, 0.5638, -1.9855]], "total_site_moment_bohr_magnetons": 180.06, "start_made_by": "relaxation in the learned potential PET-OMat", "start_angstrom": {"symbols": ["Co", "Co", "Co", "Co", "Co", "Co", "Co", "Co", "Co", "Co", "Co", "Co", "Co", "Co", "Co", "Co", "Co", "Co", "Co", "Co", "Co", "Co", "Co", "Co", "Co", "Co", "Co", "Co", "Co", "Co", "Co", "Co", "Co", "Co", "Co", "Co", "Co", "Co", "Co", "Co", "Co", "Co", "Co", "Co", "Co", "Co", "Co", "Co", "Co", "Co", "Co", "Co", "Co", "Co", "Co", "Co", "Co", "Co", "Co", "Co", "Co", "Co", "Co", "Co", "Co", "Co", "Co", "Co", "Co", "Co", "Co", "Co", "Co", "Co", "Co", "Co", "Co", "Co", "Co", "Co", "Co", "Co", "Co", "Co", "Co", "Co", "Co", "Co", "Co", "Co", "Se", "Co", "Co", "Co", "Co", "Co"], "cell": [[7.4136, 0.0, 0.0], [-1.2356, 7.573413, 0.0], [-1.215007, 3.408036, 18.323157]], "positions": [[-0.06584, 6.657448, 14.4833], [2.402751, 10.195217, 14.251943], [1.168531, 8.500245, 15.617828], [-0.067807, 4.403545, 15.423365], [2.404429, 10.312463, 16.72598], [1.169012, 6.220693, 16.558858], [-0.066398, 4.550128, 17.870342], [-0.06698, 8.039088, 17.677428], [2.384623, 2.960906, 0.676573], [2.38375, 6.451665, 0.483466], [1.149875, 4.780263, 1.792795], [-0.086611, 0.689, 1.629826], [2.385638, 6.597618, 2.929432], [1.149804, 2.500144, 2.737422], [-0.083079, 0.804201, 4.1099], [2.382587, 4.345325, 3.868636], [3.642932, 8.360906, 13.217273], [1.166496, 4.833802, 13.30589], [-0.071149, 2.971549, 12.081491], [-0.070048, 6.551396, 12.065694], [1.160819, 4.812179, 10.854812], [1.154123, 8.328419, 10.887097], [2.397366, 6.62382, 9.644744], [1.16612, 2.590709, 9.914217], [1.15851, 8.39419, 8.464306], [-0.057637, 4.407307, 8.74501], [1.235782, 2.667845, 7.477139], [1.15911, 6.190566, 7.512676], [2.38798, 4.454943, 6.294713], [2.382008, 8.025133, 6.278396], [1.152253, 6.16537, 5.054647], [1.159758, 2.636475, 5.134238], [2.405232, 6.657625, 14.483147], [4.874759, 10.195709, 14.251665], [3.639504, 8.500644, 15.618295], [2.403547, 4.403968, 15.422671], [4.875402, 10.312375, 16.726114], [3.639999, 6.221064, 16.560093], [2.405656, 4.550107, 17.870113], [2.404342, 8.039306, 17.677912], [4.856758, 2.961068, 0.679721], [4.854833, 6.451325, 0.485107], [3.619074, 4.780051, 1.794002], [2.384708, 0.688711, 1.627538], [4.855839, 6.598775, 2.930918], [3.61981, 2.50029, 2.737866], [2.385104, 0.800606, 4.100818], [4.855487, 4.342269, 3.864665], [-1.299812, 8.360311, 13.216573], [3.637307, 4.833857, 13.305361], [2.398179, 2.971382, 12.076595], [2.397412, 6.549482, 12.064291], [3.629984, 4.816109, 10.852139], [3.624377, 8.327223, 10.88999], [4.861107, 6.617148, 9.641287], [3.620277, 2.592101, 9.914701], [3.60036, 8.380533, 8.470024], [2.393662, 4.401933, 8.731346], [3.55561, 2.671317, 7.477585], [3.621995, 6.184113, 7.515552], [4.824181, 4.489453, 6.261033], [4.860418, 7.945614, 6.236425], [3.616061, 6.160158, 5.050656], [3.605655, 2.637993, 5.13417], [4.876353, 6.657212, 14.484239], [-0.066621, 10.195176, 14.251383], [-1.30267, 8.500971, 15.61782], [4.874476, 4.403852, 15.423387], [-0.066773, 10.312477, 16.725745], [-1.302132, 6.221034, 16.560013], [4.876483, 4.549957, 17.87075], [4.875483, 8.03904, 17.67764], [-0.087819, 2.960993, 0.679562], [-0.087653, 6.451517, 0.484034], [6.091263, 4.780192, 1.791717], [4.855598, 0.689343, 1.629639], [-0.085374, 6.596799, 2.929813], [6.09159, 2.494361, 2.753816], [4.853995, 0.804754, 4.108756], [-0.086173, 4.34024, 3.863692], [1.171693, 8.361382, 13.214742], [6.10882, 4.834149, 13.306543], [4.86668, 2.97317, 12.081503], [4.868605, 6.552547, 12.06675], [6.102373, 4.822848, 10.856015], [-1.313773, 8.32414, 10.888193], [-0.082327, 6.617237, 9.638671], [6.10081, 2.598965, 9.992743], [-1.284669, 8.375673, 8.46953], [4.849894, 4.40725, 8.744159], [6.104478, 2.634868, 7.491744], [6.100028, 6.181084, 7.507452], [-0.044972, 4.487051, 6.260542], [-0.076041, 8.021271, 6.278832], [6.097906, 6.159858, 5.042572], [6.089673, 2.656394, 5.120468]]}, "relaxed_by_dft_angstrom": {"symbols": ["Co", "Co", "Co", "Co", "Co", "Co", "Co", "Co", "Co", "Co", "Co", "Co", "Co", "Co", "Co", "Co", "Co", "Co", "Co", "Co", "Co", "Co", "Co", "Co", "Co", "Co", "Co", "Co", "Co", "Co", "Co", "Co", "Co", "Co", "Co", "Co", "Co", "Co", "Co", "Co", "Co", "Co", "Co", "Co", "Co", "Co", "Co", "Co", "Co", "Co", "Co", "Co", "Co", "Co", "Co", "Co", "Co", "Co", "Co", "Co", "Co", "Co", "Co", "Co", "Co", "Co", "Co", "Co", "Co", "Co", "Co", "Co", "Co", "Co", "Co", "Co", "Co", "Co", "Co", "Co", "Co", "Co", "Co", "Co", "Co", "Co", "Co", "Co", "Co", "Co", "Se", "Co", "Co", "Co", "Co", "Co"], "cell": [[7.4136, 0.0, 0.0], [-1.2356, 7.573413, 0.0], [-1.215007, 3.408036, 18.323157]], "positions": [[-0.065582, 6.651625, 14.480906], [2.404742, 10.190147, 14.249709], [1.168521, 8.496999, 15.615799], [-0.067313, 4.398783, 15.424454], [2.404996, 10.310611, 16.722147], [1.168345, 6.218657, 16.559629], [-0.06609, 4.548421, 17.867592], [-0.066963, 8.036858, 17.679014], [2.38471, 2.96003, 0.674403], [2.38401, 6.452257, 0.486058], [1.15273, 4.784146, 1.786838], [-0.08546, 0.688705, 1.631918], [2.3878, 6.604132, 2.927109], [1.149313, 2.505923, 2.737513], [-0.083855, 0.825843, 4.109645], [2.383634, 4.351659, 3.870063], [3.642023, 8.35075, 13.218619], [1.168223, 4.824044, 13.304877], [-0.070747, 2.963645, 12.068744], [-0.06868, 6.545158, 12.064478], [1.162915, 4.799769, 10.854602], [1.150543, 8.317253, 10.88194], [2.395303, 6.62165, 9.642388], [1.168512, 2.582453, 9.919719], [1.159792, 8.397483, 8.456946], [-0.06627, 4.407989, 8.762946], [1.231523, 2.677788, 7.480856], [1.157725, 6.198272, 7.514777], [2.388608, 4.474707, 6.29113], [2.372681, 8.030653, 6.278589], [1.150709, 6.169196, 5.054397], [1.17147, 2.645638, 5.139198], [2.405354, 6.650992, 14.481392], [4.87523, 10.190215, 14.24982], [3.639694, 8.496548, 15.61647], [2.403728, 4.399497, 15.424833], [4.87537, 10.3106, 16.724025], [3.640292, 6.217214, 16.56041], [2.404759, 4.550142, 17.867547], [2.404689, 8.03775, 17.678658], [4.855411, 2.965152, 0.672193], [4.854787, 6.449685, 0.492426], [3.617638, 4.784952, 1.788099], [2.383977, 0.69137, 1.63105], [4.856909, 6.603386, 2.940263], [3.621155, 2.506545, 2.736736], [2.38495, 0.806502, 4.104856], [4.855159, 4.347282, 3.866568], [-1.297184, 8.35065, 13.218948], [3.636497, 4.826304, 13.302813], [2.398722, 2.963772, 12.074936], [2.396154, 6.543516, 12.06373], [3.626334, 4.806328, 10.851111], [3.62338, 8.315153, 10.888412], [4.858742, 6.596845, 9.633699], [3.617046, 2.584627, 9.921037], [3.596247, 8.387948, 8.469217], [2.391929, 4.400423, 8.731155], [3.561915, 2.685101, 7.481729], [3.622452, 6.20164, 7.522117], [4.821229, 4.492739, 6.269599], [4.860749, 7.942421, 6.245181], [3.617238, 6.178287, 5.057638], [3.596489, 2.648731, 5.137366], [4.876178, 6.652268, 14.48291], [-0.067773, 10.188864, 14.250249], [-1.303342, 8.496746, 15.616629], [4.87395, 4.398815, 15.42515], [-0.066362, 10.311017, 16.721792], [-1.302289, 6.21825, 16.560513], [4.877007, 4.548186, 17.869645], [4.875597, 8.039388, 17.676813], [-0.086492, 2.963225, 0.673113], [-0.086792, 6.449013, 0.489021], [6.091167, 4.783352, 1.79254], [4.85508, 0.692072, 1.628257], [-0.087128, 6.599946, 2.934902], [6.091089, 2.492934, 2.744373], [4.85459, 0.823314, 4.108691], [-0.085633, 4.342801, 3.865862], [1.172933, 8.352161, 13.213743], [6.109536, 4.827667, 13.307381], [4.866215, 2.964458, 12.068472], [4.867943, 6.546785, 12.068519], [6.100582, 4.814602, 10.865165], [-1.312967, 8.315768, 10.892396], [-0.077981, 6.601525, 9.624336], [6.100686, 2.592078, 9.996286], [-1.279742, 8.385001, 8.474956], [4.855607, 4.405811, 8.759249], [6.104761, 2.625446, 7.464595], [6.099057, 6.204174, 7.519136], [-0.046702, 4.487326, 6.270631], [-0.06524, 8.022411, 6.280638], [6.097211, 6.175599, 5.054068], [6.089085, 2.686422, 5.089205]]}}, {"cell": "(10-13) twin boundary with one Se", "site": "in place of one Co, 0.1 Å from site 2, with like sites only 2.47 Å apart, 12 neighbours at 2.43–2.71 Å and the next at 3.44", "energy_from_the_grain_eV": 0.016, "dft_version": "0.2.0", "k_mesh": [5, 4, 2], "energy_eV": -492969.7046396848, "stress_GPa": [[0.0035, -0.0175, 0.0273], [-0.0175, -1.2141, 0.4892], [0.0273, 0.4892, -2.344]], "total_site_moment_bohr_magnetons": 180.26, "start_made_by": "relaxation in the learned potential PET-OMat", "start_angstrom": {"symbols": ["Co", "Co", "Co", "Co", "Co", "Co", "Co", "Co", "Co", "Co", "Co", "Co", "Co", "Co", "Co", "Co", "Co", "Co", "Co", "Co", "Co", "Co", "Co", "Co", "Co", "Co", "Co", "Co", "Co", "Co", "Co", "Co", "Co", "Co", "Co", "Co", "Co", "Co", "Co", "Co", "Co", "Co", "Co", "Co", "Co", "Co", "Co", "Co", "Co", "Co", "Co", "Co", "Co", "Co", "Co", "Co", "Se", "Co", "Co", "Co", "Co", "Co", "Co", "Co", "Co", "Co", "Co", "Co", "Co", "Co", "Co", "Co", "Co", "Co", "Co", "Co", "Co", "Co", "Co", "Co", "Co", "Co", "Co", "Co", "Co", "Co", "Co", "Co", "Co", "Co", "Co", "Co", "Co", "Co", "Co", "Co"], "cell": [[7.4136, 0.0, 0.0], [-1.2356, 7.573413, 0.0], [-1.215007, 3.408036, 18.323157]], "positions": [[-0.065503, 6.664006, 14.486937], [2.402904, 10.201408, 14.258135], [1.168806, 8.504578, 15.621595], [-0.067298, 4.407972, 15.425601], [2.404386, 10.314974, 16.728573], [1.168904, 6.223068, 16.560453], [-0.065988, 4.549374, 17.870616], [-0.066878, 8.038682, 17.679478], [2.384508, 2.958079, 0.677152], [2.383429, 6.447022, 0.485112], [1.148879, 4.773495, 1.796366], [-0.086839, 0.683059, 1.625363], [2.38472, 6.588115, 2.930654], [1.149448, 2.495034, 2.736097], [-0.082067, 0.79202, 4.095816], [2.382043, 4.332101, 3.874322], [3.642269, 8.375555, 13.203161], [1.166112, 4.841383, 13.307988], [-0.070921, 2.977247, 12.090445], [-0.070193, 6.561343, 12.070025], [1.164641, 4.824965, 10.852829], [1.147725, 8.338812, 10.890438], [2.363052, 6.584874, 9.670978], [1.158602, 2.604937, 9.912139], [1.096825, 8.40348, 8.455879], [-0.071644, 4.389835, 8.723741], [1.160554, 2.674936, 7.477203], [1.145249, 6.173534, 7.504845], [2.39486, 4.43331, 6.299554], [2.343548, 8.004944, 6.189306], [1.147098, 6.147898, 5.04337], [1.145747, 2.623778, 5.144036], [2.405915, 6.66717, 14.487435], [4.875505, 10.201505, 14.257631], [3.639542, 8.504386, 15.621112], [2.402754, 4.409129, 15.425458], [4.875381, 10.314461, 16.728415], [3.639866, 6.223509, 16.560996], [2.405082, 4.549609, 17.870453], [2.404241, 8.039052, 17.679614], [4.855396, 2.958295, 0.678085], [4.854956, 6.446879, 0.485126], [3.619479, 4.774153, 1.797852], [2.384303, 0.682722, 1.625306], [4.856494, 6.588545, 2.930564], [3.619064, 2.493615, 2.736325], [2.380495, 0.79283, 4.095305], [4.855664, 4.333586, 3.87078], [-1.297415, 8.369278, 13.219446], [3.636882, 4.844119, 13.313238], [2.396476, 2.981286, 12.087594], [2.397359, 6.561809, 12.074757], [3.62988, 4.832454, 10.862748], [3.626869, 8.351461, 10.914396], [4.891398, 6.584464, 9.671523], [3.607923, 2.647366, 9.969892], [3.629551, 8.386896, 8.383077], [2.390932, 4.38455, 8.722869], [3.596211, 2.695075, 7.47982], [3.628278, 6.138846, 7.488977], [4.860219, 4.435272, 6.295875], [4.902672, 8.004883, 6.190899], [3.621391, 6.15381, 5.047814], [3.619661, 2.629042, 5.141303], [4.875401, 6.667543, 14.488806], [-0.067174, 10.201381, 14.257951], [-1.302769, 8.504975, 15.62154], [4.87517, 4.40917, 15.42562], [-0.066725, 10.314319, 16.729048], [-1.30198, 6.222904, 16.560599], [4.876432, 4.549731, 17.870545], [4.875303, 8.038523, 17.679309], [-0.086639, 2.95812, 0.677241], [-0.087742, 6.44717, 0.484659], [6.09131, 4.773199, 1.796489], [4.855577, 0.682123, 1.624632], [-0.086438, 6.585522, 2.928499], [6.09207, 2.493627, 2.73675], [4.856032, 0.798474, 4.087596], [-0.086269, 4.327754, 3.871693], [1.169847, 8.370218, 13.218987], [6.110594, 4.843955, 13.310706], [4.870393, 2.991046, 12.099309], [4.869774, 6.563631, 12.07832], [6.098505, 4.839469, 10.856133], [-1.308991, 8.337681, 10.89051], [-0.07734, 6.614002, 9.649344], [6.126068, 2.649151, 9.972617], [-1.252908, 8.403769, 8.457042], [4.866901, 4.379912, 8.720947], [6.13963, 2.69586, 7.48137], [6.109199, 6.172244, 7.509078], [-0.088208, 4.428645, 6.297687], [-0.083075, 8.020373, 6.274643], [6.096537, 6.145497, 5.047621], [6.08686, 2.627121, 5.142088]]}, "relaxed_by_dft_angstrom": {"symbols": ["Co", "Co", "Co", "Co", "Co", "Co", "Co", "Co", "Co", "Co", "Co", "Co", "Co", "Co", "Co", "Co", "Co", "Co", "Co", "Co", "Co", "Co", "Co", "Co", "Co", "Co", "Co", "Co", "Co", "Co", "Co", "Co", "Co", "Co", "Co", "Co", "Co", "Co", "Co", "Co", "Co", "Co", "Co", "Co", "Co", "Co", "Co", "Co", "Co", "Co", "Co", "Co", "Co", "Co", "Co", "Co", "Se", "Co", "Co", "Co", "Co", "Co", "Co", "Co", "Co", "Co", "Co", "Co", "Co", "Co", "Co", "Co", "Co", "Co", "Co", "Co", "Co", "Co", "Co", "Co", "Co", "Co", "Co", "Co", "Co", "Co", "Co", "Co", "Co", "Co", "Co", "Co", "Co", "Co", "Co", "Co"], "cell": [[7.4136, 0.0, 0.0], [-1.2356, 7.573413, 0.0], [-1.215007, 3.408036, 18.323157]], "positions": [[-0.065969, 6.654159, 14.486884], [2.404389, 10.190099, 14.253089], [1.168528, 8.494781, 15.622598], [-0.067352, 4.399417, 15.423765], [2.404508, 10.310916, 16.727221], [1.167994, 6.219297, 16.558737], [-0.065942, 4.548235, 17.867938], [-0.066775, 8.037397, 17.679542], [2.385762, 2.958978, 0.67538], [2.383693, 6.448817, 0.485435], [1.149175, 4.778935, 1.798824], [-0.085822, 0.689788, 1.626159], [2.384632, 6.600649, 2.931133], [1.150191, 2.509352, 2.729051], [-0.083921, 0.807355, 4.099778], [2.381316, 4.345584, 3.869801], [3.642134, 8.355139, 13.21789], [1.167569, 4.827563, 13.305876], [-0.066575, 2.963721, 12.084006], [-0.069903, 6.545774, 12.066805], [1.160941, 4.810055, 10.856637], [1.142082, 8.323266, 10.890681], [2.365609, 6.593115, 9.66698], [1.157323, 2.591155, 9.904106], [1.095837, 8.413164, 8.453791], [-0.073613, 4.388627, 8.723923], [1.160219, 2.694697, 7.464938], [1.144952, 6.176946, 7.504138], [2.394145, 4.452589, 6.297871], [2.336116, 8.012722, 6.199714], [1.148182, 6.164983, 5.044011], [1.145554, 2.64124, 5.132252], [2.40364, 6.653238, 14.488927], [4.873154, 10.190531, 14.253711], [3.638972, 8.49324, 15.625366], [2.401701, 4.399748, 15.424785], [4.875614, 10.30978, 16.727626], [3.639244, 6.217047, 16.56326], [2.404511, 4.546986, 17.869601], [2.404622, 8.039528, 17.679385], [4.85544, 2.957912, 0.680025], [4.85527, 6.449014, 0.486539], [3.620182, 4.780136, 1.799091], [2.38383, 0.689397, 1.626096], [4.858032, 6.599927, 2.930038], [3.620079, 2.502456, 2.73731], [2.383675, 0.808814, 4.098387], [4.857641, 4.350254, 3.869118], [-1.30136, 8.354165, 13.221838], [3.636193, 4.826937, 13.315563], [2.391828, 2.964974, 12.081984], [2.399841, 6.544429, 12.070944], [3.628599, 4.805326, 10.868712], [3.627551, 8.337491, 10.931349], [4.890311, 6.593692, 9.670551], [3.612249, 2.629618, 9.968466], [3.628834, 8.393423, 8.396982], [2.393207, 4.38982, 8.726009], [3.59291, 2.70269, 7.479938], [3.628837, 6.145506, 7.467549], [4.859864, 4.449749, 6.302381], [4.910346, 8.009734, 6.202325], [3.622482, 6.169975, 5.043291], [3.622497, 2.649761, 5.132936], [4.876827, 6.654033, 14.492325], [-0.067471, 10.188098, 14.25267], [-1.303237, 8.493843, 15.623904], [4.874875, 4.400403, 15.424523], [-0.066654, 10.309406, 16.727028], [-1.301956, 6.218855, 16.560562], [4.876945, 4.548211, 17.868951], [4.874684, 8.039701, 17.678866], [-0.087583, 2.959654, 0.676926], [-0.087574, 6.449554, 0.483548], [6.092094, 4.778528, 1.797762], [4.8554, 0.689989, 1.619401], [-0.08573, 6.59684, 2.92757], [6.09219, 2.500433, 2.738658], [4.856126, 0.810939, 4.094986], [-0.085415, 4.341963, 3.867126], [1.172805, 8.354403, 13.219843], [6.111242, 4.831299, 13.310891], [4.87169, 2.980543, 12.111102], [4.867271, 6.546411, 12.077284], [6.101899, 4.822201, 10.855683], [-1.301961, 8.320267, 10.89194], [-0.078573, 6.605834, 9.645658], [6.121121, 2.636934, 9.975005], [-1.254819, 8.413247, 8.455252], [4.864936, 4.388501, 8.731367], [6.141124, 2.70818, 7.48217], [6.109185, 6.179537, 7.507688], [-0.085915, 4.44579, 6.29046], [-0.083427, 8.044803, 6.286015], [6.094036, 6.162943, 5.050267], [6.085841, 2.64583, 5.135802]]}}, {"cell": "clean Σ7(0001) twist boundary", "dft_version": "0.2.0", "k_mesh": [5, 5, 2], "energy_eV": -431046.17620130535, "stress_GPa": [[-1.3442, -0.006, 0.0108], [-0.006, -1.329, -0.0313], [0.0108, -0.0313, -3.2466]], "total_site_moment_bohr_magnetons": 160.09, "start_made_by": "relaxation in the learned potential PET-OMat", "start_angstrom": {"symbols": ["Co", "Co", "Co", "Co", "Co", "Co", "Co", "Co", "Co", "Co", "Co", "Co", "Co", "Co", "Co", "Co", "Co", "Co", "Co", "Co", "Co", "Co", "Co", "Co", "Co", "Co", "Co", "Co", "Co", "Co", "Co", "Co", "Co", "Co", "Co", "Co", "Co", "Co", "Co", "Co", "Co", "Co", "Co", "Co", "Co", "Co", "Co", "Co", "Co", "Co", "Co", "Co", "Co", "Co", "Co", "Co", "Co", "Co", "Co", "Co", "Co", "Co", "Co", "Co", "Co", "Co", "Co", "Co", "Co", "Co", "Co", "Co", "Co", "Co", "Co", "Co", "Co", "Co", "Co", "Co", "Co", "Co", "Co", "Co"], "cell": [[6.178, 2.140122, 0.0], [1.2356, 6.420366, 0.0], [1.2356, -3.56687, 24.167073]], "positions": [[3.109958, 3.232717, 21.205928], [8.099019, 4.728176, 19.216501], [3.102737, -1.06841, 21.168282], [1.842533, -1.735277, 19.167559], [4.30839, 1.082923, 21.205928], [3.066512, 0.329176, 19.167559], [5.570951, 3.195693, 21.205928], [4.329766, 2.503778, 19.193029], [5.565366, -1.063092, 21.180393], [5.607125, 4.547676, 19.216501], [6.792076, 1.072266, 21.168282], [5.461155, 0.375604, 19.216501], [8.036886, 3.227232, 21.168282], [6.844653, 2.497068, 19.167559], [0.62075, 0.366037, 1.018913], [8.038783, 4.641519, 23.182431], [1.853599, 2.504658, 1.017459], [1.856845, -1.771724, 23.183884], [3.093213, 4.64079, 1.018913], [3.09092, 0.359794, 23.183884], [4.332936, 6.784751, 1.018913], [4.329766, 2.503778, 23.198662], [4.329766, 2.503778, 1.002681], [4.326596, -1.777195, 23.182431], [5.568612, 4.647761, 1.017459], [5.56632, 0.366766, 23.182431], [6.802687, 6.77928, 1.017459], [6.805933, 2.502897, 23.183884], [0.560513, 0.27938, 4.984842], [5.549575, 1.774838, 2.995415], [1.814879, 2.510487, 5.033784], [0.622646, 1.780323, 3.033061], [3.198378, 4.631952, 4.984842], [1.867456, 3.935289, 3.033061], [3.052408, 0.459879, 4.984842], [3.094166, 6.070648, 3.02095], [4.329766, 2.503778, 5.008314], [3.088582, 1.811862, 2.995415], [5.593021, 4.678379, 5.033784], [4.351142, 3.924633, 2.995415], [6.816999, 6.742833, 5.033784], [5.556796, 6.075965, 3.033061], [1.35106, -1.677017, 15.078952], [6.196111, 0.234161, 17.068379], [4.862754, 3.838095, 15.116598], [3.460077, 3.582513, 17.117321], [7.140845, 2.893567, 15.078952], [5.698824, 2.717583, 17.117321], [3.261794, -0.125582, 15.078952], [1.858566, -0.349718, 17.091851], [6.800966, 5.357274, 15.104486], [4.126539, -1.165478, 17.068379], [2.90772, 2.2982, 15.116598], [7.609048, 4.162406, 17.068379], [5.218825, 1.375039, 15.116598], [3.830398, 1.211237, 17.117321], [2.564355, 4.742569, 11.098894], [6.095178, 0.264987, 13.102449], [4.855951, 3.824851, 11.100347], [3.448776, 3.620003, 13.100996], [7.151322, 2.913273, 11.098894], [5.736941, 2.708625, 13.100996], [3.273622, -0.144509, 11.098894], [1.858566, -0.349718, 13.086218], [6.800966, 5.357274, 11.115126], [5.38591, 5.152064, 13.102449], [2.922591, 2.298931, 11.100347], [1.508211, 2.094282, 13.102449], [5.210756, 1.387552, 11.100347], [3.803581, 1.182705, 13.100996], [2.463421, 4.773394, 7.132964], [7.308473, 6.684573, 9.122391], [4.829134, 3.796319, 7.084023], [3.440708, 3.632517, 9.084745], [1.050484, 0.84515, 7.132964], [5.751812, 2.709356, 9.084745], [4.532993, 6.173033, 7.132964], [1.858566, -0.349718, 9.096857], [6.800966, 5.357274, 7.109492], [5.397738, 5.133138, 9.122391], [2.960709, 2.289972, 7.084023], [1.518688, 2.113989, 9.122391], [5.199456, 1.425042, 7.084023], [3.796779, 1.169461, 9.084745]]}, "relaxed_by_dft_angstrom": {"symbols": ["Co", "Co", "Co", "Co", "Co", "Co", "Co", "Co", "Co", "Co", "Co", "Co", "Co", "Co", "Co", "Co", "Co", "Co", "Co", "Co", "Co", "Co", "Co", "Co", "Co", "Co", "Co", "Co", "Co", "Co", "Co", "Co", "Co", "Co", "Co", "Co", "Co", "Co", "Co", "Co", "Co", "Co", "Co", "Co", "Co", "Co", "Co", "Co", "Co", "Co", "Co", "Co", "Co", "Co", "Co", "Co", "Co", "Co", "Co", "Co", "Co", "Co", "Co", "Co", "Co", "Co", "Co", "Co", "Co", "Co", "Co", "Co", "Co", "Co", "Co", "Co", "Co", "Co", "Co", "Co", "Co", "Co", "Co", "Co"], "cell": [[6.178, 2.140122, 0.0], [1.2356, 6.420366, 0.0], [1.2356, -3.56687, 24.167073]], "positions": [[3.113488, 3.237392, 21.178122], [8.104955, 4.732617, 19.207993], [3.109112, -1.064983, 21.14821], [1.845696, -1.74068, 19.164713], [4.302576, 1.083643, 21.178122], [3.06961, 0.334617, 19.164713], [5.573234, 3.190298, 21.178122], [4.329766, 2.503778, 19.206269], [5.565366, -1.063092, 21.175832], [5.608003, 4.540315, 19.207993], [6.791856, 1.065032, 21.14821], [5.454341, 0.378523, 19.207993], [8.030731, 3.231041, 21.14821], [6.838393, 2.497031, 19.164713], [0.619379, 0.366729, 1.002921], [8.040153, 4.640826, 23.198422], [1.853692, 2.502887, 0.995248], [1.855358, -1.77269, 23.206095], [3.093298, 4.639257, 1.002921], [3.0925, 0.358989, 23.206095], [4.334221, 6.785591, 1.002921], [4.329766, 2.503778, 23.218346], [4.329766, 2.503778, 0.982997], [4.325311, -1.778036, 23.198422], [5.567032, 4.648567, 0.995248], [5.566234, 0.368299, 23.198422], [6.804175, 6.780246, 0.995248], [6.805841, 2.504668, 23.206095], [0.554578, 0.274939, 4.99335], [5.546044, 1.770163, 3.023222], [1.821139, 2.510525, 5.03663], [0.628802, 1.776515, 3.053133], [3.205192, 4.629032, 4.99335], [1.867677, 3.942524, 3.053133], [3.051529, 0.467241, 4.99335], [3.094166, 6.070648, 3.025511], [4.329766, 2.503778, 4.995074], [3.086298, 1.817257, 3.023222], [5.589923, 4.672939, 5.03663], [4.356956, 3.923913, 3.023222], [6.813837, 6.748235, 5.03663], [5.55042, 6.072539, 3.053133], [1.356725, -1.678507, 15.106758], [6.203522, 0.234343, 17.076887], [4.869883, 3.839346, 15.13667], [3.459219, 3.588715, 17.120167], [7.136722, 2.889405, 15.106758], [5.704623, 2.715225, 17.120167], [3.260251, -0.119931, 15.106758], [1.858566, -0.349718, 17.078611], [6.800966, 5.357274, 15.109048], [4.122676, -1.15915, 17.076887], [2.903072, 2.303748, 15.13667], [7.6055, 4.155896, 17.076887], [5.216344, 1.368239, 15.13667], [3.825457, 1.207394, 17.120167], [2.563706, 4.741177, 11.114885], [6.095826, 0.266379, 13.086458], [4.854928, 3.8263, 11.122559], [3.44701, 3.619842, 13.078785], [7.15044, 2.914531, 11.114885], [5.737685, 2.710235, 13.078785], [3.275152, -0.144374, 11.114885], [1.858566, -0.349718, 13.066533], [6.800966, 5.357274, 11.13481], [5.384381, 5.15193, 13.086458], [2.921848, 2.29732, 11.122559], [1.509092, 2.093025, 13.086458], [5.212523, 1.387713, 11.122559], [3.804604, 1.181256, 13.078785], [2.45601, 4.773212, 7.124457], [7.302807, 6.686062, 9.094585], [4.834076, 3.800162, 7.081176], [3.443188, 3.639317, 9.064674], [1.054032, 0.851659, 7.124457], [5.756461, 2.703808, 9.064674], [4.536856, 6.166706, 7.124457], [1.858566, -0.349718, 9.092295], [6.800966, 5.357274, 7.122733], [5.399281, 5.127486, 9.094585], [2.95491, 2.292331, 7.081176], [1.52281, 2.118151, 9.094585], [5.200313, 1.418841, 7.081176], [3.78965, 1.168209, 9.064674]]}}, {"cell": "Σ7(0001) twist boundary with one Se", "site": "in place of one Co, 0.4 Å from site 1, with like sites only 2.26 Å apart, 10 neighbours at 2.35–2.55 Å and the next at 3.35", "energy_from_the_grain_eV": -0.307, "dft_version": "0.2.0", "k_mesh": [5, 5, 2], "energy_eV": -431392.1039865572, "stress_GPa": [[-2.3949, -0.0025, 0.0211], [-0.0025, -2.3841, 0.0114], [0.0211, 0.0114, -4.1103]], "total_site_moment_bohr_magnetons": 157.37, "start_made_by": "relaxation in the learned potential PET-OMat", "start_angstrom": {"symbols": ["Co", "Co", "Co", "Co", "Co", "Co", "Co", "Co", "Co", "Co", "Co", "Co", "Co", "Co", "Co", "Co", "Co", "Co", "Co", "Co", "Co", "Co", "Co", "Co", "Co", "Co", "Co", "Co", "Se", "Co", "Co", "Co", "Co", "Co", "Co", "Co", "Co", "Co", "Co", "Co", "Co", "Co", "Co", "Co", "Co", "Co", "Co", "Co", "Co", "Co", "Co", "Co", "Co", "Co", "Co", "Co", "Co", "Co", "Co", "Co", "Co", "Co", "Co", "Co", "Co", "Co", "Co", "Co", "Co", "Co", "Co", "Co", "Co", "Co", "Co", "Co", "Co", "Co", "Co", "Co", "Co", "Co", "Co", "Co"], "cell": [[6.178, 2.140122, 0.0], [1.2356, 6.420366, 0.0], [1.2356, -3.56687, 24.167073]], "positions": [[3.276505, 3.426429, 21.173787], [8.238069, 4.888447, 19.169438], [3.292261, -0.875078, 21.164443], [2.062907, -1.60953, 19.175102], [4.478971, 1.281182, 21.156709], [3.206885, 0.492213, 19.214818], [5.740376, 3.402668, 21.146536], [4.46945, 2.705144, 19.191187], [5.755054, -0.837301, 21.179957], [5.850218, 4.821969, 19.209154], [6.994453, 1.275977, 21.15427], [5.70138, 0.671839, 19.209154], [8.200401, 3.437677, 21.15427], [6.973511, 2.70834, 19.165021], [0.800403, 0.568951, 0.990879], [8.216793, 4.845224, 23.197914], [2.040473, 2.711082, 0.976843], [2.033624, -1.571578, 23.204133], [3.27543, 4.842132, 0.983062], [3.270961, 0.566213, 23.193173], [4.519695, 6.995249, 0.988001], [4.51079, 2.709716, 23.201606], [4.5032, 2.708748, 0.97937], [4.510161, -1.575194, 23.186954], [5.732667, 4.854933, 0.981782], [5.74481, 0.573524, 23.186954], [6.981353, 6.978181, 0.981782], [6.979681, 2.710151, 23.194779], [0.795839, 0.563817, 4.827342], [5.69662, 1.958157, 2.976885], [2.03659, 2.785965, 5.048531], [0.802079, 2.04541, 2.96915], [3.350467, 4.812915, 5.054196], [2.054522, 4.148765, 3.023677], [3.349149, 0.618517, 5.058456], [3.32285, 6.253213, 2.953636], [4.444944, 2.663507, 5.032447], [3.256685, 2.011861, 3.031412], [5.665403, 4.888342, 5.052791], [4.511467, 4.11655, 3.031412], [6.97523, 6.905847, 5.052791], [5.737797, 6.271824, 3.041339], [1.172977, -1.871282, 15.145383], [5.962501, -0.042494, 17.083133], [4.692722, 3.612095, 15.13765], [3.27212, 3.427959, 17.126475], [6.975652, 2.704219, 15.121368], [5.608318, 2.484435, 17.117604], [3.093019, -0.319234, 15.135313], [1.682299, -0.513688, 17.10152], [6.606865, 5.140566, 15.112066], [3.87017, -1.442724, 17.083133], [2.725772, 2.109398, 15.13765], [7.472957, 4.005401, 17.123269], [5.057414, 1.162539, 15.12758], [3.691656, 1.052542, 17.077468], [2.390767, 4.540941, 11.138662], [5.924287, 0.056105, 13.102782], [4.683181, 3.626366, 11.144883], [3.271209, 3.421594, 13.095686], [6.978892, 2.709638, 11.136033], [5.568581, 2.508252, 13.090409], [3.095632, -0.350485, 11.143381], [1.682453, -0.553646, 13.092936], [6.629383, 5.153034, 11.147074], [5.208169, 4.949721, 13.102782], [2.742561, 2.096404, 11.144883], [1.333914, 1.890645, 13.096629], [5.039603, 1.182768, 11.149602], [3.629008, 0.979005, 13.096562], [2.337804, 4.499751, 7.134253], [7.141397, 6.493093, 9.116403], [4.675528, 3.68997, 7.139917], [3.275455, 3.428556, 9.104033], [0.805323, 0.574768, 7.164292], [5.570626, 2.505473, 9.091041], [4.341924, 6.005595, 7.137852], [1.679591, -0.557447, 9.106554], [6.675279, 5.189186, 7.159601], [5.231641, 4.946485, 9.116403], [2.797325, 2.081567, 7.139917], [1.341878, 1.895487, 9.083307], [4.984436, 1.198074, 7.143516], [3.612632, 0.960393, 9.124137]]}, "relaxed_by_dft_angstrom": {"symbols": ["Co", "Co", "Co", "Co", "Co", "Co", "Co", "Co", "Co", "Co", "Co", "Co", "Co", "Co", "Co", "Co", "Co", "Co", "Co", "Co", "Co", "Co", "Co", "Co", "Co", "Co", "Co", "Co", "Se", "Co", "Co", "Co", "Co", "Co", "Co", "Co", "Co", "Co", "Co", "Co", "Co", "Co", "Co", "Co", "Co", "Co", "Co", "Co", "Co", "Co", "Co", "Co", "Co", "Co", "Co", "Co", "Co", "Co", "Co", "Co", "Co", "Co", "Co", "Co", "Co", "Co", "Co", "Co", "Co", "Co", "Co", "Co", "Co", "Co", "Co", "Co", "Co", "Co", "Co", "Co", "Co", "Co", "Co", "Co"], "cell": [[6.178, 2.140122, 0.0], [1.2356, 6.420366, 0.0], [1.2356, -3.56687, 24.167073]], "positions": [[3.270689, 3.419788, 21.179154], [8.241283, 4.88361, 19.168619], [3.286474, -0.878279, 21.181242], [2.053047, -1.616143, 19.16544], [4.4842, 1.274031, 21.18322], [3.203886, 0.478088, 19.211809], [5.729745, 3.400773, 21.167223], [4.459847, 2.709952, 19.169726], [5.748548, -0.840064, 21.180952], [5.851169, 4.82886, 19.211086], [6.999744, 1.277773, 21.165388], [5.699658, 0.667513, 19.213917], [8.203847, 3.438622, 21.165832], [6.97915, 2.705203, 19.188294], [0.799965, 0.566066, 1.011265], [8.213147, 4.838699, 23.196887], [2.040715, 2.711832, 0.992827], [2.029379, -1.570623, 23.197149], [3.273269, 4.839074, 0.992207], [3.267975, 0.564988, 23.172475], [4.519969, 6.994299, 0.999368], [4.51245, 2.709195, 23.196918], [4.49908, 2.707825, 0.992201], [4.507875, -1.576453, 23.172419], [5.72901, 4.853573, 0.999572], [5.742985, 0.568063, 23.172381], [6.977974, 6.970987, 0.999538], [6.977592, 2.705534, 23.183473], [0.800933, 0.568647, 4.793704], [5.694151, 1.964023, 2.927413], [2.032447, 2.783587, 5.062144], [0.798839, 2.052078, 2.928906], [3.339455, 4.816425, 5.061774], [2.05737, 4.144508, 3.023076], [3.338228, 0.605368, 5.059525], [3.322584, 6.246729, 2.929371], [4.446887, 2.668213, 5.060839], [3.252117, 2.006704, 3.024031], [5.681134, 4.886889, 5.057564], [4.505728, 4.110987, 3.023884], [6.97952, 6.916157, 5.055869], [5.74316, 6.274417, 3.048833], [1.173886, -1.860567, 15.136127], [5.953913, -0.04072, 17.082059], [4.691138, 3.606798, 15.13762], [3.275919, 3.423278, 17.1091], [6.981189, 2.711226, 15.130903], [5.611147, 2.496119, 17.128994], [3.099812, -0.319656, 15.119006], [1.676487, -0.506799, 17.124967], [6.606484, 5.145368, 15.120719], [3.877593, -1.440581, 17.079352], [2.725338, 2.106924, 15.137345], [7.478957, 4.00492, 17.125116], [5.062702, 1.168498, 15.121345], [3.702202, 1.055574, 17.082376], [2.395164, 4.544745, 11.140351], [5.924241, 0.056031, 13.102562], [4.685361, 3.624516, 11.140401], [3.275072, 3.42432, 13.096211], [6.981241, 2.710522, 11.13079], [5.570339, 2.511976, 13.094451], [3.09686, -0.345488, 11.142872], [1.681585, -0.552106, 13.094245], [6.627998, 5.154398, 11.142955], [5.21106, 4.953887, 13.102672], [2.743342, 2.101682, 11.140274], [1.337452, 1.892264, 13.094286], [5.041668, 1.182384, 11.142389], [3.632034, 0.982752, 13.102473], [2.34601, 4.493889, 7.139412], [7.14667, 6.495375, 9.125462], [4.66605, 3.687186, 7.139354], [3.273816, 3.422349, 9.096109], [0.802593, 0.567058, 7.146862], [5.570201, 2.511933, 9.089059], [4.340754, 6.017778, 7.147171], [1.679159, -0.552999, 9.089697], [6.668467, 5.18796, 7.146295], [5.233909, 4.953175, 9.126129], [2.806785, 2.081714, 7.140527], [1.336191, 1.888681, 9.09032], [4.987557, 1.198859, 7.146107], [3.619472, 0.960285, 9.126301]]}}, {"cell": "Σ7(0001) twist boundary with one Se", "site": "in place of one Co, 0.0 Å from site 5, with like sites only 2.46 Å apart, 12 neighbours at 2.48–2.64 Å and the next at 3.46", "energy_from_the_grain_eV": 0.137, "dft_version": "0.2.0", "k_mesh": [5, 5, 2], "energy_eV": -431391.65585164016, "stress_GPa": [[-2.3958, 0.014, -0.1985], [0.014, -2.4167, -0.0718], [-0.1985, -0.0718, -4.3824]], "total_site_moment_bohr_magnetons": 157.56, "start_made_by": "relaxation in the learned potential PET-OMat", "start_angstrom": {"symbols": ["Se", "Co", "Co", "Co", "Co", "Co", "Co", "Co", "Co", "Co", "Co", "Co", "Co", "Co", "Co", "Co", "Co", "Co", "Co", "Co", "Co", "Co", "Co", "Co", "Co", "Co", "Co", "Co", "Co", "Co", "Co", "Co", "Co", "Co", "Co", "Co", "Co", "Co", "Co", "Co", "Co", "Co", "Co", "Co", "Co", "Co", "Co", "Co", "Co", "Co", "Co", "Co", "Co", "Co", "Co", "Co", "Co", "Co", "Co", "Co", "Co", "Co", "Co", "Co", "Co", "Co", "Co", "Co", "Co", "Co", "Co", "Co", "Co", "Co", "Co", "Co", "Co", "Co", "Co", "Co", "Co", "Co", "Co", "Co"], "cell": [[6.178, 2.140122, 0.0], [1.2356, 6.420366, 0.0], [1.2356, -3.56687, 24.167073]], "positions": [[3.149529, 3.258007, 21.20436], [8.14359, 4.750059, 19.146168], [3.159964, -1.023731, 21.153003], [1.884596, -1.673523, 19.069363], [4.34883, 1.058475, 21.190139], [3.110099, 0.352127, 19.169], [5.656574, 3.212532, 21.181339], [4.391553, 2.526113, 19.137715], [5.556601, -1.034801, 21.184305], [5.668884, 4.586296, 19.204404], [6.800132, 1.131072, 21.145072], [5.501963, 0.424742, 19.205765], [8.037044, 3.195955, 21.158914], [6.873711, 2.54351, 19.146808], [0.643254, 0.372678, 1.031286], [8.041183, 4.632229, 23.272622], [1.878469, 2.512668, 1.021554], [1.877511, -1.73904, 23.282446], [3.119448, 4.64357, 1.030023], [3.120477, 0.362159, 23.230355], [4.362051, 6.795343, 1.030402], [4.381839, 2.49908, 23.292996], [4.350503, 2.511043, 1.010163], [4.355688, -1.765329, 23.223426], [5.58729, 4.657104, 1.022117], [5.588713, 0.378368, 23.22387], [6.828606, 6.783095, 1.021405], [6.831218, 2.512252, 23.235155], [0.574462, 0.273076, 5.005852], [5.564547, 1.774097, 3.045343], [1.835009, 2.515148, 5.052688], [0.648939, 1.781207, 3.075859], [3.225189, 4.634759, 5.014429], [1.890184, 3.948834, 3.075745], [3.076117, 0.472024, 5.011203], [3.117223, 6.075589, 3.048538], [4.345335, 2.506667, 5.011495], [3.104582, 1.822557, 3.046324], [5.605746, 4.670989, 5.056537], [4.3778, 3.927548, 3.047285], [6.833221, 6.750064, 5.051085], [5.571792, 6.075694, 3.076702], [1.328545, -1.688576, 15.095555], [6.168619, 0.209511, 17.057599], [4.843802, 3.821837, 15.126072], [3.423723, 3.56556, 17.088229], [7.110886, 2.877207, 15.088205], [5.685952, 2.695379, 17.108811], [3.235493, -0.133081, 15.09618], [1.836376, -0.351564, 17.06515], [6.76888, 5.342137, 15.099735], [4.074771, -1.187906, 17.068395], [2.871739, 2.285925, 15.119514], [7.56946, 4.150596, 17.066217], [5.191026, 1.355892, 15.124485], [3.803857, 1.195338, 17.102169], [2.542242, 4.731215, 11.115053], [6.07079, 0.254094, 13.081253], [4.833442, 3.816947, 11.121942], [3.421948, 3.608545, 13.073938], [7.128938, 2.905035, 11.114135], [5.712343, 2.698874, 13.071284], [3.253541, -0.154352, 11.114553], [1.834212, -0.360803, 13.059983], [6.779213, 5.348297, 11.13403], [5.3587, 5.139985, 13.080619], [2.901097, 2.287941, 11.122368], [1.482838, 2.082115, 13.078863], [5.19148, 1.377877, 11.122788], [3.779906, 1.169183, 13.072341], [2.441022, 4.764606, 7.131757], [7.284356, 6.678911, 9.099667], [4.820732, 3.795945, 7.092595], [3.424477, 3.631905, 9.070176], [1.034792, 0.848877, 7.137684], [5.736512, 2.69559, 9.069979], [4.515355, 6.15549, 7.135255], [1.83813, -0.357332, 9.097643], [6.78834, 5.352849, 7.13418], [5.381122, 5.119975, 9.099437], [2.9449, 2.283722, 7.09535], [1.504781, 2.110875, 9.100627], [5.184222, 1.409633, 7.090032], [3.771007, 1.15845, 9.07119]]}, "relaxed_by_dft_angstrom": {"symbols": ["Se", "Co", "Co", "Co", "Co", "Co", "Co", "Co", "Co", "Co", "Co", "Co", "Co", "Co", "Co", "Co", "Co", "Co", "Co", "Co", "Co", "Co", "Co", "Co", "Co", "Co", "Co", "Co", "Co", "Co", "Co", "Co", "Co", "Co", "Co", "Co", "Co", "Co", "Co", "Co", "Co", "Co", "Co", "Co", "Co", "Co", "Co", "Co", "Co", "Co", "Co", "Co", "Co", "Co", "Co", "Co", "Co", "Co", "Co", "Co", "Co", "Co", "Co", "Co", "Co", "Co", "Co", "Co", "Co", "Co", "Co", "Co", "Co", "Co", "Co", "Co", "Co", "Co", "Co", "Co", "Co", "Co", "Co", "Co"], "cell": [[6.178, 2.140122, 0.0], [1.2356, 6.420366, 0.0], [1.2356, -3.56687, 24.167073]], "positions": [[3.133357, 3.251092, 21.2233], [8.146296, 4.759332, 19.112658], [3.161725, -1.027875, 21.158804], [1.899879, -1.668965, 19.050236], [4.373048, 1.051629, 21.199176], [3.11686, 0.347184, 19.183726], [5.641035, 3.202332, 21.186047], [4.380998, 2.529129, 19.139385], [5.564688, -1.049771, 21.182681], [5.696762, 4.588204, 19.200074], [6.831577, 1.118316, 21.15489], [5.519, 0.427023, 19.205632], [8.04922, 3.209118, 21.162458], [6.88296, 2.53651, 19.163178], [0.643761, 0.373076, 1.056397], [8.044376, 4.635266, 23.276595], [1.880362, 2.514817, 1.02547], [1.886657, -1.742775, 23.275159], [3.122223, 4.643556, 1.031043], [3.120495, 0.364802, 23.217081], [4.359985, 6.793246, 1.030636], [4.37429, 2.499098, 23.283463], [4.349331, 2.510308, 1.018372], [4.357222, -1.766401, 23.216029], [5.591386, 4.657031, 1.02402], [5.591929, 0.375682, 23.211364], [6.826926, 6.783818, 1.024851], [6.830159, 2.511675, 23.215244], [0.575289, 0.274593, 5.006668], [5.564488, 1.775564, 3.042555], [1.836466, 2.515962, 5.059007], [0.648287, 1.784498, 3.076715], [3.225951, 4.638284, 5.017816], [1.891573, 3.94831, 3.074644], [3.078981, 0.475496, 5.015252], [3.118714, 6.075472, 3.051064], [4.345575, 2.510285, 5.016452], [3.10449, 1.820882, 3.045192], [5.60544, 4.672157, 5.061527], [4.378062, 3.929186, 3.047763], [6.834036, 6.748504, 5.048159], [5.572839, 6.07607, 3.073396], [1.321157, -1.684083, 15.081801], [6.160058, 0.20505, 17.051701], [4.84156, 3.820339, 15.121897], [3.421938, 3.573142, 17.061175], [7.099321, 2.876318, 15.075695], [5.676883, 2.695918, 17.131798], [3.234487, -0.130398, 15.093937], [1.825357, -0.342478, 17.064382], [6.760086, 5.346273, 15.095531], [4.061395, -1.181361, 17.07238], [2.865954, 2.283028, 15.110099], [7.558281, 4.155159, 17.046012], [5.184026, 1.36037, 15.124264], [3.793775, 1.201937, 17.116419], [2.539775, 4.729138, 11.113998], [6.070253, 0.255981, 13.089981], [4.831612, 3.814742, 11.116172], [3.422607, 3.609577, 13.078384], [7.126881, 2.904407, 11.109981], [5.710184, 2.6965, 13.07389], [3.251762, -0.155104, 11.110508], [1.834709, -0.358654, 13.062663], [6.776539, 5.348794, 11.130894], [5.355684, 5.139248, 13.082309], [2.899439, 2.287176, 11.119908], [1.481734, 2.083764, 13.081219], [5.188683, 1.37661, 11.116941], [3.780158, 1.169126, 13.076114], [2.437888, 4.7633, 7.131845], [7.285185, 6.679114, 9.10325], [4.819727, 3.793409, 7.094706], [3.424349, 3.63062, 9.073734], [1.035961, 0.847938, 7.138336], [5.734824, 2.694003, 9.07399], [4.512413, 6.152507, 7.138001], [1.838896, -0.359317, 9.102113], [6.78588, 5.35276, 7.134004], [5.382639, 5.119597, 9.10563], [2.945051, 2.281642, 7.099832], [1.50357, 2.109189, 9.107896], [5.183847, 1.408519, 7.085136], [3.771808, 1.15749, 9.075594]]}}, {"cell": "Σ7(0001) twist boundary with one Se", "site": "in place of one Co, 0.0 Å from site 3, 12 neighbours at 2.42–2.61 Å and the next at 3.48", "energy_from_the_grain_eV": 0.148, "dft_version": "0.2.0", "k_mesh": [5, 5, 2], "energy_eV": -431391.6481953266, "stress_GPa": [[-2.5488, -0.0051, 0.0058], [-0.0051, -2.5411, -0.0178], [0.0058, -0.0178, -4.1495]], "total_site_moment_bohr_magnetons": 157.57, "start_made_by": "relaxation in the learned potential PET-OMat", "start_angstrom": {"symbols": ["Co", "Co", "Co", "Co", "Co", "Co", "Co", "Co", "Co", "Co", "Co", "Co", "Co", "Co", "Co", "Co", "Co", "Co", "Co", "Co", "Co", "Co", "Co", "Co", "Co", "Co", "Co", "Co", "Co", "Co", "Co", "Co", "Co", "Co", "Co", "Co", "Se", "Co", "Co", "Co", "Co", "Co", "Co", "Co", "Co", "Co", "Co", "Co", "Co", "Co", "Co", "Co", "Co", "Co", "Co", "Co", "Co", "Co", "Co", "Co", "Co", "Co", "Co", "Co", "Co", "Co", "Co", "Co", "Co", "Co", "Co", "Co", "Co", "Co", "Co", "Co", "Co", "Co", "Co", "Co", "Co", "Co", "Co", "Co"], "cell": [[6.178, 2.140122, 0.0], [1.2356, 6.420366, 0.0], [1.2356, -3.56687, 24.167073]], "positions": [[3.116348, 3.238453, 21.170012], [8.108134, 4.734715, 19.205896], [3.111508, -1.064421, 21.140203], [1.848144, -1.739435, 19.163252], [4.304345, 1.084775, 21.170012], [3.071425, 0.3353, 19.163252], [5.575487, 3.190451, 21.170012], [4.33206, 2.50456, 19.204807], [5.56766, -1.06231, 21.168157], [5.610994, 4.539672, 19.205896], [6.793909, 1.065835, 21.140203], [5.455053, 0.379413, 19.205896], [8.033164, 3.232021, 21.140203], [6.841011, 2.497447, 19.163252], [0.623361, 0.370607, 0.983374], [8.043377, 4.640979, 23.18239], [1.851829, 2.501636, 0.975103], [1.856193, -1.771885, 23.190575], [3.092067, 4.639953, 0.983374], [3.095503, 0.358495, 23.190575], [4.338352, 6.783362, 0.983374], [4.33206, 2.50456, 23.2042], [4.33206, 2.50456, 0.956921], [4.326595, -1.777746, 23.18239], [5.569643, 4.653965, 0.975103], [5.568607, 0.370201, 23.18239], [6.810308, 6.778445, 0.975103], [6.808885, 2.506702, 23.190575], [0.60603, 0.26844, 4.975883], [5.569979, 1.763527, 2.955275], [1.760769, 2.487124, 5.056786], [0.62715, 1.785193, 3.038682], [3.189213, 4.676027, 4.975883], [1.865105, 3.93594, 3.038682], [3.022937, 0.429091, 4.975883], [3.09646, 6.07143, 2.99533], [4.33206, 2.50456, 5.032798], [3.071347, 1.803006, 2.955275], [5.602607, 4.74008, 5.056786], [4.354853, 3.947146, 2.955275], [6.868405, 6.706839, 5.056786], [5.561526, 6.07279, 3.038682], [1.359515, -1.677785, 15.118802], [6.207477, 0.23474, 17.083357], [4.872387, 3.840495, 15.148623], [3.461773, 3.588934, 17.125502], [7.138716, 2.889787, 15.118802], [5.706299, 2.716062, 17.125502], [3.262348, -0.11869, 15.118802], [1.86086, -0.348936, 17.083891], [6.80326, 5.358056, 15.122024], [4.124473, -1.156737, 17.083357], [2.904943, 2.304528, 15.148623], [7.60663, 4.155432, 17.083357], [5.218851, 1.368655, 15.148623], [3.828107, 1.208682, 17.125502], [2.564183, 4.744571, 11.142017], [6.098433, 0.266034, 13.105564], [4.858641, 3.828639, 11.151082], [3.44966, 3.620882, 13.097457], [7.155904, 2.915579, 11.142017], [5.740024, 2.710579, 13.097457], [3.276092, -0.146472, 11.142017], [1.86086, -0.348936, 13.08649], [6.80326, 5.358056, 11.157889], [5.387494, 5.153547, 13.105564], [2.922083, 2.298552, 11.151082], [1.510253, 2.094099, 13.105564], [5.215455, 1.386487, 11.151082], [3.806496, 1.182218, 13.097457], [2.471653, 4.776417, 7.146165], [7.309533, 6.685692, 9.115458], [4.85465, 3.831225, 7.173705], [3.444384, 3.642882, 9.108332], [1.051749, 0.839669, 7.146165], [5.761715, 2.704149, 9.108332], [4.530377, 6.177837, 7.146165], [1.86086, -0.348936, 9.117928], [6.80326, 5.358056, 7.147384], [5.400355, 5.132681, 9.115458], [2.921839, 2.293803, 7.173705], [1.521891, 2.11567, 9.115458], [5.219692, 1.388651, 7.173705], [3.790082, 1.166648, 9.108332]]}, "relaxed_by_dft_angstrom": {"symbols": ["Co", "Co", "Co", "Co", "Co", "Co", "Co", "Co", "Co", "Co", "Co", "Co", "Co", "Co", "Co", "Co", "Co", "Co", "Co", "Co", "Co", "Co", "Co", "Co", "Co", "Co", "Co", "Co", "Co", "Co", "Co", "Co", "Co", "Co", "Co", "Co", "Se", "Co", "Co", "Co", "Co", "Co", "Co", "Co", "Co", "Co", "Co", "Co", "Co", "Co", "Co", "Co", "Co", "Co", "Co", "Co", "Co", "Co", "Co", "Co", "Co", "Co", "Co", "Co", "Co", "Co", "Co", "Co", "Co", "Co", "Co", "Co", "Co", "Co", "Co", "Co", "Co", "Co", "Co", "Co", "Co", "Co", "Co", "Co"], "cell": [[6.178, 2.140122, 0.0], [1.2356, 6.420366, 0.0], [1.2356, -3.56687, 24.167073]], "positions": [[3.115272, 3.236206, 21.190238], [8.108101, 4.741375, 19.204486], [3.111053, -1.062429, 21.157188], [1.845416, -1.736136, 19.164236], [4.30683, 1.084967, 21.190238], [3.069933, 0.331288, 19.164236], [5.574078, 3.192506, 21.190238], [4.33206, 2.50456, 19.202739], [5.56766, -1.06231, 21.196465], [5.616779, 4.53637, 19.204486], [6.79586, 1.065233, 21.157188], [5.4493, 0.376055, 19.204486], [8.031666, 3.230631, 21.157188], [6.845232, 2.498161, 19.164236], [0.627272, 0.370553, 1.015456], [8.046411, 4.640565, 23.170282], [1.849099, 2.504258, 0.999446], [1.855666, -1.771738, 23.175886], [3.090158, 4.643367, 1.015456], [3.095639, 0.357966, 23.175886], [4.33635, 6.780003, 1.015456], [4.33206, 2.50456, 23.191763], [4.33206, 2.50456, 0.973963], [4.32472, -1.780166, 23.170282], [5.57328, 4.655018, 0.999446], [5.567449, 0.373035, 23.170282], [6.809402, 6.774769, 0.999446], [6.809275, 2.507084, 23.175886], [0.568879, 0.236867, 5.017294], [5.581968, 1.772064, 2.923164], [1.720559, 2.464393, 5.055411], [0.624612, 1.789702, 3.013273], [3.23513, 4.65964, 5.017294], [1.862469, 3.931488, 3.013273], [3.014171, 0.47705, 5.017294], [3.09646, 6.07143, 3.018628], [4.33206, 2.50456, 4.998801], [3.072746, 1.788355, 2.923164], [5.603025, 4.786269, 5.055411], [4.341466, 3.95326, 2.923164], [6.908196, 6.683382, 5.055411], [5.566699, 6.072732, 3.013273], [1.359184, -1.678168, 15.114767], [6.208264, 0.234119, 17.083174], [4.870723, 3.839062, 15.146718], [3.462391, 3.589568, 17.130931], [7.13855, 2.890266, 15.114767], [5.706539, 2.71521, 17.130931], [3.262846, -0.118785, 15.114767], [1.86086, -0.348936, 17.089373], [6.80326, 5.358056, 15.120512], [4.124618, -1.155746, 17.083174], [2.907015, 2.303804, 15.146718], [7.605699, 4.155062, 17.083174], [5.218442, 1.370813, 15.146718], [3.82725, 1.2089, 17.130931], [2.565484, 4.744017, 11.135718], [6.098565, 0.26743, 13.10632], [4.860797, 3.824764, 11.138821], [3.449851, 3.621342, 13.0958], [7.154775, 2.914731, 11.135718], [5.740327, 2.710184, 13.0958], [3.275921, -0.145069, 11.135718], [1.86086, -0.348936, 13.08675], [6.80326, 5.358056, 11.157871], [5.386219, 5.152963, 13.10632], [2.924361, 2.302357, 11.138821], [1.511396, 2.093286, 13.10632], [5.211022, 1.386558, 11.138821], [3.806002, 1.182153, 13.0958], [2.462181, 4.787967, 7.146384], [7.310367, 6.686179, 9.121904], [4.862439, 3.828275, 7.143022], [3.447536, 3.640773, 9.091751], [1.066488, 0.842097, 7.146384], [5.758312, 2.702473, 9.091751], [4.525111, 6.163859, 7.146384], [1.86086, -0.348936, 9.110136], [6.80326, 5.358056, 7.166299], [5.399518, 5.133162, 9.121904], [2.9205, 2.302024, 7.143022], [1.521895, 2.114704, 9.121904], [5.213241, 1.38338, 7.143022], [3.790332, 1.170432, 9.091751]]}}], "run_times": ["r²SCAN lattice constants in the DFT code (2 atoms): 114 s on 16 vCPUs (AMD EPYC).", "r²SCAN equation of state in the DFT code (2 atoms): 35 s on 16 vCPUs (AMD EPYC).", "vibrations with the learned potential PET-OMat (96 atoms): 72 s on 16 vCPUs (AMD EPYC).", "search for sites, and vibrations, with the learned potential PET-OMat, 4 runs (80 to 96 atoms): 108 to 189 s each on 16 vCPUs (AMD EPYC, Intel Xeon).", "r²SCAN relaxation, 13 runs (80 to 96 atoms): 153 to 4,080 s each on 60 vCPUs (AMD EPYC, Intel Xeon).", "search for the boundary's structure with the learned potential PET-OMat, 3 runs (80 to 96 atoms): 78 to 117 s each on 16 vCPUs (Intel Xeon).", "r²SCAN relaxation (84 atoms): 2,105 s on 16 vCPUs (Intel Xeon)."]}